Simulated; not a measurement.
{"material": "Pd in Cu at 550 K", "family": "solutes at the grain boundaries of a chip's metals", "design": {"metal": "Cu", "solute": "Pd", "kelvin": 550}, "subject": "A solute's segregation to high-angle grain boundaries of a metal", "method": "The DFT code: r²SCAN with PAW at 420 eV and Gaussian smearing of 0.2 eV, extrapolated to none, with spin where the host is Ni, and a starting spin on solutes that may keep one. One solute lies in a cube of 108 atoms, or at one of three high-angle boundaries in a periodic bicrystal of 88 to 100. The learned potential PET-OMat (or PET-MAD, for O and F in Ni) picks up to four sites at each, and DFT relaxes them. The boundaries' widths, the harmonic vibrations and the thermal expansion come from such a potential. White and Coghlan's isotherm combines the sites. Each energy is corrected, from DFT's stress, for the strain that the cell would release if the grain could swell or the boundary widen. The boundary's stiffness is the potential's.", "check_against_measurements": {"summary": "Fourteen pairs, eleven in Cu or Ni and one each in Al, Pt and Nb, were compared with tracer diffusion, Auger spectra, microanalysis and boundary energies (among them Divinski and co-workers' on Ag, Bi, Ge and Ni in Cu), whose methods can differ by 0.3 eV, and by 0.9 for Fe in Cu. The change between two solutes, which was tested only in Cu and Ni, was 0.28 eV off, against 0.46 for predicting no change (in Cu alone, 0.27 against 0.34), with 17 of 18 large changes in the right direction, and our values were on average 0.2 eV too strong, and up to 0.5, or 0.7 for Co in Nb, a metal that isn't offered because one of our boundaries in it is unsound. The measured values were about 0.6 of ours, so the error grows with the strength, and none stronger than −1.1 eV was checked outside Fe. In Fe, which isn't offered, ten pairs did worse than predicting no change (0.55 against 0.35). Six more pairs, whose measurements are probably only bounds, came out 0.2 to 0.7 eV stronger than those, and nothing checks a solute in Ag, the deepest site or the added volume. The clean boundaries' energies, which the reports print, failed a check against hot metals (0.92 J/m² in Cu, against 0.63).", "properties": {"free energy of segregation to the boundaries": {"bar": "missed, with an error in a change of 0.28 eV on the fourteen pairs that we picked after seeing the measurements and before calculating, which is just at the bar and beats the 0.46 of predicting no change, and of 0.47 eV, with 12 of 18 large changes in the right direction, under the rules as first written, where predicting no change gives 0.39", "least_change_taken_as_resolved": "0.55 eV"}}, "failed": {"a clean boundary's energy": "an error in a change of 0.60 in the logarithm, against a bar of 0.30 and 0.50 for predicting no change"}}, "limits": "Three ordered boundaries stand for a polycrystal's. The sites fill independently, so solutes neither attract nor repel one another, beyond their own images 7 to 10 Å away. Whether the solute would dissolve or precipitate isn't tested. A site is set aside if the boundary rebuilds around it and stays so without the solute. In the small cell one grain can slide about 1 Å towards a solute. Such sites are kept, and their number is rough. A solute with no preference comes out near −0.05 eV, since the sites that are counted can make several monolayers. A solute with spin starts from one state in each cell, and no lower one is sought. In test cells of non-magnetic metals, of which only Cu's had a grain boundary, other starts lowered none by more than 0.13 eV, except Co in Au (0.7 eV).", "values": [{"property": "volume that one dissolved atom adds", "value": 4.031, "unit": "Å³"}, {"property": "free energy of segregation to the boundaries", "value": -0.191, "unit": "eV"}, {"property": "segregation energy at the deepest site that was calculated", "value": -0.374, "unit": "eV"}], "free_energy_of_segregation_eV_by_kelvin": {"400": -0.204, "500": -0.194, "600": -0.188, "700": -0.185, "800": -0.184, "900": -0.185}, "report": "Cu is fcc here, with a = 3.577 Å and a bulk modulus of 163 GPa.\nIn the grain, Pd (in place of one Cu, 12 neighbours at 2.57 Å and the next at 3.58) changes the volume by +4.03 Å³, or +35% of one Cu atom's. The learned potential PET-OMat relaxed that cell, and r²SCAN's forces on it were too small to ask for a further step.\nThe energy to move one Pd from the grain to each site, without vibrations, so that a negative one attracts it. The learned potential PET-OMat picked and first relaxed these sites, and r²SCAN in the DFT code relaxed them further wherever its forces asked for that. A site's number names a place in that clean boundary, and is the same for every solute in this metal. Its count can take in other sites that are nearly alike.\n  Σ5(210) tilt, clean 1.04 J/m² at 0 K:\n    -0.37 eV, counted as 7.0 sites/nm² (in place of one Cu, 0.0 Å from site 3, 12 neighbours at 2.64–2.71 Å and the next at 3.54)\n    -0.19 eV, counted as 14.0 sites/nm² (in place of one Cu, 0.2 Å from site 2, 11 neighbours at 2.51–2.74 Å and the next at 3.19)\n    -0.03 eV, counted as 28.0 sites/nm² (in place of one Cu, 0.0 Å from site 5, with like sites only 2.50 Å apart, 12 neighbours at 2.48–2.64 Å and the next at 3.51)\n  Σ9(221) tilt, clean 0.86 J/m² at 0 K:\n    -0.09 eV, counted as 10.4 sites/nm² (in place of one Cu, 0.1 Å from site 6, with like sites only 2.53 Å apart, 12 neighbours at 2.53–2.86 Å and the next at 3.32)\n    -0.07 eV, counted as 10.4 sites/nm² (in place of one Cu, 0.2 Å from site 3, with like sites only 2.53 Å apart, 11 neighbours at 2.42–2.90 Å and the next at 3.39)\n    -0.01 eV, counted as 15.6 sites/nm² (in place of one Cu, 0.0 Å from site 11, with like sites only 2.51 Å apart, 12 neighbours at 2.56–2.61 Å and the next at 3.48)\n    Sites set aside, since the metal stayed rebuilt in the potential once the solute was gone: 1.\n  Σ5(100) twist, clean 0.87 J/m² at 0 K:\n    -0.34 eV, counted as 6.3 sites/nm² (in place of one Cu, with the grains slid, 12 neighbours at 2.63–2.67 Å and the next at 3.51)\n    -0.04 eV, counted as 25.0 sites/nm² (in place of one Cu, 0.0 Å from site 3, with like sites only 2.49 Å apart, 12 neighbours at 2.52–2.66 Å and the next at 3.50)\n    +0.01 eV, counted as 6.3 sites/nm² (in place of one Cu, 0.0 Å from site 4, 12 neighbours at 2.55–2.59 Å and the next at 3.48)\nTo the three boundaries together, at 550 K and a quarter of a monolayer, the free energy of segregation is -0.19 eV. It would be -0.23 without the vibrations and thermal expansion, which are the learned potential's, on the structures that it relaxed.", "cells": [{"cell": "clean grain", "dft_version": "0.2.0", "k_mesh": [6, 6, 6], "energy_eV": -716173.368090774, "stress_GPa": [[-0.0239, 0.0, -0.0], [0.0, -0.0239, -0.0], [-0.0, -0.0, -0.0239]], "total_site_moment_bohr_magnetons": 0.0, "start_made_by": "the ideal lattice", "start_angstrom": {"symbols": ["Cu", "Cu", "Cu", "Cu", "Cu", "Cu", "Cu", "Cu", "Cu", "Cu", "Cu", "Cu", "Cu", "Cu", "Cu", "Cu", "Cu", "Cu", "Cu", "Cu", "Cu", "Cu", "Cu", "Cu", "Cu", "Cu", "Cu", "Cu", "Cu", "Cu", "Cu", "Cu", "Cu", "Cu", "Cu", "Cu", "Cu", "Cu", "Cu", "Cu", "Cu", "Cu", "Cu", "Cu", "Cu", "Cu", "Cu", "Cu", "Cu", "Cu", "Cu", "Cu", "Cu", "Cu", "Cu", "Cu", "Cu", "Cu", "Cu", "Cu", "Cu", "Cu", "Cu", "Cu", "Cu", "Cu", "Cu", "Cu", "Cu", "Cu", "Cu", "Cu", "Cu", "Cu", "Cu", "Cu", "Cu", "Cu", "Cu", "Cu", "Cu", "Cu", "Cu", "Cu", "Cu", "Cu", "Cu", "Cu", "Cu", "Cu", "Cu", "Cu", "Cu", "Cu", "Cu", "Cu", "Cu", "Cu", "Cu", "Cu", "Cu", "Cu", "Cu", "Cu", "Cu", "Cu", "Cu", "Cu"], "cell": [[10.7304, 0.0, 0.0], [0.0, 10.7304, 0.0], [0.0, 0.0, 10.7304]], "positions": [[0.0, 0.0, 0.0], [0.0, 1.7884, 1.7884], [1.7884, 0.0, 1.7884], [1.7884, 1.7884, 0.0], [0.0, 0.0, 3.5768], [0.0, 1.7884, 5.3652], [1.7884, 0.0, 5.3652], [1.7884, 1.7884, 3.5768], [0.0, 0.0, 7.1536], [0.0, 1.7884, 8.942], [1.7884, 0.0, 8.942], [1.7884, 1.7884, 7.1536], [0.0, 3.5768, 0.0], [0.0, 5.3652, 1.7884], [1.7884, 3.5768, 1.7884], [1.7884, 5.3652, 0.0], [0.0, 3.5768, 3.5768], [0.0, 5.3652, 5.3652], [1.7884, 3.5768, 5.3652], [1.7884, 5.3652, 3.5768], [0.0, 3.5768, 7.1536], [0.0, 5.3652, 8.942], [1.7884, 3.5768, 8.942], [1.7884, 5.3652, 7.1536], [0.0, 7.1536, 0.0], [0.0, 8.942, 1.7884], [1.7884, 7.1536, 1.7884], [1.7884, 8.942, 0.0], [0.0, 7.1536, 3.5768], [0.0, 8.942, 5.3652], [1.7884, 7.1536, 5.3652], [1.7884, 8.942, 3.5768], [0.0, 7.1536, 7.1536], [0.0, 8.942, 8.942], [1.7884, 7.1536, 8.942], [1.7884, 8.942, 7.1536], [3.5768, 0.0, 0.0], [3.5768, 1.7884, 1.7884], [5.3652, 0.0, 1.7884], [5.3652, 1.7884, 0.0], [3.5768, 0.0, 3.5768], [3.5768, 1.7884, 5.3652], [5.3652, 0.0, 5.3652], [5.3652, 1.7884, 3.5768], [3.5768, 0.0, 7.1536], [3.5768, 1.7884, 8.942], [5.3652, 0.0, 8.942], [5.3652, 1.7884, 7.1536], [3.5768, 3.5768, 0.0], [3.5768, 5.3652, 1.7884], [5.3652, 3.5768, 1.7884], [5.3652, 5.3652, 0.0], [3.5768, 3.5768, 3.5768], [3.5768, 5.3652, 5.3652], [5.3652, 3.5768, 5.3652], [5.3652, 5.3652, 3.5768], [3.5768, 3.5768, 7.1536], [3.5768, 5.3652, 8.942], [5.3652, 3.5768, 8.942], [5.3652, 5.3652, 7.1536], [3.5768, 7.1536, 0.0], [3.5768, 8.942, 1.7884], [5.3652, 7.1536, 1.7884], [5.3652, 8.942, 0.0], [3.5768, 7.1536, 3.5768], [3.5768, 8.942, 5.3652], [5.3652, 7.1536, 5.3652], [5.3652, 8.942, 3.5768], [3.5768, 7.1536, 7.1536], [3.5768, 8.942, 8.942], [5.3652, 7.1536, 8.942], [5.3652, 8.942, 7.1536], [7.1536, 0.0, 0.0], [7.1536, 1.7884, 1.7884], [8.942, 0.0, 1.7884], [8.942, 1.7884, 0.0], [7.1536, 0.0, 3.5768], [7.1536, 1.7884, 5.3652], [8.942, 0.0, 5.3652], [8.942, 1.7884, 3.5768], [7.1536, 0.0, 7.1536], [7.1536, 1.7884, 8.942], [8.942, 0.0, 8.942], [8.942, 1.7884, 7.1536], [7.1536, 3.5768, 0.0], [7.1536, 5.3652, 1.7884], [8.942, 3.5768, 1.7884], [8.942, 5.3652, 0.0], [7.1536, 3.5768, 3.5768], [7.1536, 5.3652, 5.3652], [8.942, 3.5768, 5.3652], [8.942, 5.3652, 3.5768], [7.1536, 3.5768, 7.1536], [7.1536, 5.3652, 8.942], [8.942, 3.5768, 8.942], [8.942, 5.3652, 7.1536], [7.1536, 7.1536, 0.0], [7.1536, 8.942, 1.7884], [8.942, 7.1536, 1.7884], [8.942, 8.942, 0.0], [7.1536, 7.1536, 3.5768], [7.1536, 8.942, 5.3652], [8.942, 7.1536, 5.3652], [8.942, 8.942, 3.5768], [7.1536, 7.1536, 7.1536], [7.1536, 8.942, 8.942], [8.942, 7.1536, 8.942], [8.942, 8.942, 7.1536]]}, "relaxed_by_dft_angstrom": {"symbols": ["Cu", "Cu", "Cu", "Cu", "Cu", "Cu", "Cu", "Cu", "Cu", "Cu", "Cu", "Cu", "Cu", "Cu", "Cu", "Cu", "Cu", "Cu", "Cu", "Cu", "Cu", "Cu", "Cu", "Cu", "Cu", "Cu", "Cu", "Cu", "Cu", "Cu", "Cu", "Cu", "Cu", "Cu", "Cu", "Cu", "Cu", "Cu", "Cu", "Cu", "Cu", "Cu", "Cu", "Cu", "Cu", "Cu", "Cu", "Cu", "Cu", "Cu", "Cu", "Cu", "Cu", "Cu", "Cu", "Cu", "Cu", "Cu", "Cu", "Cu", "Cu", "Cu", "Cu", "Cu", "Cu", "Cu", "Cu", "Cu", "Cu", "Cu", "Cu", "Cu", "Cu", "Cu", "Cu", "Cu", "Cu", "Cu", "Cu", "Cu", "Cu", "Cu", "Cu", "Cu", "Cu", "Cu", "Cu", "Cu", "Cu", "Cu", "Cu", "Cu", "Cu", "Cu", "Cu", "Cu", "Cu", "Cu", "Cu", "Cu", "Cu", "Cu", "Cu", "Cu", "Cu", "Cu", "Cu", "Cu"], "cell": [[10.7304, 0.0, 0.0], [0.0, 10.7304, 0.0], [0.0, 0.0, 10.7304]], "positions": [[-0.0, -0.0, -0.0], [-0.0, 1.7884, 1.7884], [1.7884, -0.0, 1.7884], [1.7884, 1.7884, -0.0], [-0.0, -0.0, 3.5768], [-0.0, 1.7884, 5.3652], [1.7884, -0.0, 5.3652], [1.7884, 1.7884, 3.5768], [-0.0, -0.0, 7.1536], [-0.0, 1.7884, 8.942], [1.7884, -0.0, 8.942], [1.7884, 1.7884, 7.1536], [-0.0, 3.5768, -0.0], [-0.0, 5.3652, 1.7884], [1.7884, 3.5768, 1.7884], [1.7884, 5.3652, -0.0], [-0.0, 3.5768, 3.5768], [-0.0, 5.3652, 5.3652], [1.7884, 3.5768, 5.3652], [1.7884, 5.3652, 3.5768], [-0.0, 3.5768, 7.1536], [-0.0, 5.3652, 8.942], [1.7884, 3.5768, 8.942], [1.7884, 5.3652, 7.1536], [-0.0, 7.1536, -0.0], [-0.0, 8.942, 1.7884], [1.7884, 7.1536, 1.7884], [1.7884, 8.942, -0.0], [-0.0, 7.1536, 3.5768], [-0.0, 8.942, 5.3652], [1.7884, 7.1536, 5.3652], [1.7884, 8.942, 3.5768], [-0.0, 7.1536, 7.1536], [-0.0, 8.942, 8.942], [1.7884, 7.1536, 8.942], [1.7884, 8.942, 7.1536], [3.5768, -0.0, -0.0], [3.5768, 1.7884, 1.7884], [5.3652, -0.0, 1.7884], [5.3652, 1.7884, -0.0], [3.5768, -0.0, 3.5768], [3.5768, 1.7884, 5.3652], [5.3652, -0.0, 5.3652], [5.3652, 1.7884, 3.5768], [3.5768, -0.0, 7.1536], [3.5768, 1.7884, 8.942], [5.3652, -0.0, 8.942], [5.3652, 1.7884, 7.1536], [3.5768, 3.5768, -0.0], [3.5768, 5.3652, 1.7884], [5.3652, 3.5768, 1.7884], [5.3652, 5.3652, -0.0], [3.5768, 3.5768, 3.5768], [3.5768, 5.3652, 5.3652], [5.3652, 3.5768, 5.3652], [5.3652, 5.3652, 3.5768], [3.5768, 3.5768, 7.1536], [3.5768, 5.3652, 8.942], [5.3652, 3.5768, 8.942], [5.3652, 5.3652, 7.1536], [3.5768, 7.1536, -0.0], [3.5768, 8.942, 1.7884], [5.3652, 7.1536, 1.7884], [5.3652, 8.942, -0.0], [3.5768, 7.1536, 3.5768], [3.5768, 8.942, 5.3652], [5.3652, 7.1536, 5.3652], [5.3652, 8.942, 3.5768], [3.5768, 7.1536, 7.1536], [3.5768, 8.942, 8.942], [5.3652, 7.1536, 8.942], [5.3652, 8.942, 7.1536], [7.1536, -0.0, -0.0], [7.1536, 1.7884, 1.7884], [8.942, -0.0, 1.7884], [8.942, 1.7884, -0.0], [7.1536, -0.0, 3.5768], [7.1536, 1.7884, 5.3652], [8.942, -0.0, 5.3652], [8.942, 1.7884, 3.5768], [7.1536, -0.0, 7.1536], [7.1536, 1.7884, 8.942], [8.942, -0.0, 8.942], [8.942, 1.7884, 7.1536], [7.1536, 3.5768, -0.0], [7.1536, 5.3652, 1.7884], [8.942, 3.5768, 1.7884], [8.942, 5.3652, -0.0], [7.1536, 3.5768, 3.5768], [7.1536, 5.3652, 5.3652], [8.942, 3.5768, 5.3652], [8.942, 5.3652, 3.5768], [7.1536, 3.5768, 7.1536], [7.1536, 5.3652, 8.942], [8.942, 3.5768, 8.942], [8.942, 5.3652, 7.1536], [7.1536, 7.1536, -0.0], [7.1536, 8.942, 1.7884], [8.942, 7.1536, 1.7884], [8.942, 8.942, -0.0], [7.1536, 7.1536, 3.5768], [7.1536, 8.942, 5.3652], [8.942, 7.1536, 5.3652], [8.942, 8.942, 3.5768], [7.1536, 7.1536, 7.1536], [7.1536, 8.942, 8.942], [8.942, 7.1536, 8.942], [8.942, 8.942, 7.1536]]}}, {"cell": "grain with one Pd", "site": "in place of one Cu, 12 neighbours at 2.57 Å and the next at 3.58", "energy_from_the_grain_eV": 0.0, "k_mesh": [6, 6, 6], "energy_eV": -716528.2122652101, "stress_GPa": [[-0.5564, -0.0, -0.0], [-0.0, -0.5564, -0.0], [-0.0, -0.0, -0.5564]], "total_site_moment_bohr_magnetons": 0.0, "start_made_by": "relaxation in the learned potential PET-OMat", "start_angstrom": {"symbols": ["Pd", "Cu", "Cu", "Cu", "Cu", "Cu", "Cu", "Cu", "Cu", "Cu", "Cu", "Cu", "Cu", "Cu", "Cu", "Cu", "Cu", "Cu", "Cu", "Cu", "Cu", "Cu", "Cu", "Cu", "Cu", "Cu", "Cu", "Cu", "Cu", "Cu", "Cu", "Cu", "Cu", "Cu", "Cu", "Cu", "Cu", "Cu", "Cu", "Cu", "Cu", "Cu", "Cu", "Cu", "Cu", "Cu", "Cu", "Cu", "Cu", "Cu", "Cu", "Cu", "Cu", "Cu", "Cu", "Cu", "Cu", "Cu", "Cu", "Cu", "Cu", "Cu", "Cu", "Cu", "Cu", "Cu", "Cu", "Cu", "Cu", "Cu", "Cu", "Cu", "Cu", "Cu", "Cu", "Cu", "Cu", "Cu", "Cu", "Cu", "Cu", "Cu", "Cu", "Cu", "Cu", "Cu", "Cu", "Cu", "Cu", "Cu", "Cu", "Cu", "Cu", "Cu", "Cu", "Cu", "Cu", "Cu", "Cu", "Cu", "Cu", "Cu", "Cu", "Cu", "Cu", "Cu", "Cu", "Cu"], "cell": [[10.7304, 0.0, 0.0], [0.0, 10.7304, 0.0], [0.0, 0.0, 10.7304]], "positions": [[0.001142, 0.002503, 0.005775], [0.001142, 1.821121, 1.824393], [1.81976, 0.002503, 1.824393], [1.81976, 1.821121, 0.005775], [0.001142, 0.002503, 3.581826], [0.001142, 1.791839, 5.370975], [1.790477, 0.002503, 5.370975], [1.794157, 1.795518, 3.590581], [0.001142, 0.002503, 7.160124], [0.001142, 1.821121, 8.917557], [1.81976, 0.002503, 8.917557], [1.794157, 1.795518, 7.151369], [0.001142, 3.578555, 0.005775], [0.001142, 5.367703, 1.79511], [1.794157, 3.587309, 1.79879], [1.790477, 5.367703, 0.005775], [0.001142, 3.586845, 3.590117], [0.001142, 5.367703, 5.370975], [1.792194, 3.582285, 5.370975], [1.792194, 5.367703, 3.585557], [0.001142, 3.586845, 7.151833], [0.001142, 5.367703, 8.94684], [1.794157, 3.587309, 8.94316], [1.792194, 5.367703, 7.156393], [0.001142, 7.156852, 0.005775], [0.001142, 8.914285, 1.824393], [1.794157, 7.148097, 1.79879], [1.81976, 8.914285, 0.005775], [0.001142, 7.148561, 3.590117], [0.001142, 8.943568, 5.370975], [1.792194, 7.153121, 5.370975], [1.794157, 8.939888, 3.590581], [0.001142, 7.148561, 7.151833], [0.001142, 8.914285, 8.917557], [1.794157, 7.148097, 8.94316], [1.794157, 8.939888, 7.151369], [3.577193, 0.002503, 0.005775], [3.585948, 1.795518, 1.79879], [5.366342, 0.002503, 1.79511], [5.366342, 1.791839, 0.005775], [3.585484, 0.002503, 3.590117], [3.580924, 1.793556, 5.370975], [5.366342, 0.002503, 5.370975], [5.366342, 1.793556, 3.585557], [3.585484, 0.002503, 7.151833], [3.585948, 1.795518, 8.94316], [5.366342, 0.002503, 8.94684], [5.366342, 1.793556, 7.156393], [3.585484, 3.586845, 0.005775], [3.580924, 5.367703, 1.796828], [5.366342, 3.582285, 1.796828], [5.366342, 5.367703, 0.005775], [3.58035, 3.581712, 3.584984], [3.579881, 5.367703, 5.370975], [5.366342, 3.581243, 5.370975], [5.366342, 5.367703, 3.584515], [3.58035, 3.581712, 7.156966], [3.580924, 5.367703, 8.945123], [5.366342, 3.582285, 8.945123], [5.366342, 5.367703, 7.157435], [3.585484, 7.148561, 0.005775], [3.585948, 8.939888, 1.79879], [5.366342, 7.153121, 1.796828], [5.366342, 8.943568, 0.005775], [3.58035, 7.153694, 3.584984], [3.580924, 8.941851, 5.370975], [5.366342, 7.154163, 5.370975], [5.366342, 8.941851, 3.585557], [3.58035, 7.153694, 7.156966], [3.585948, 8.939888, 8.94316], [5.366342, 7.153121, 8.945123], [5.366342, 8.941851, 7.156393], [7.15549, 0.002503, 0.005775], [7.146735, 1.795518, 1.79879], [8.912924, 0.002503, 1.824393], [8.912924, 1.821121, 0.005775], [7.1472, 0.002503, 3.590117], [7.151759, 1.793556, 5.370975], [8.942206, 0.002503, 5.370975], [8.938527, 1.795518, 3.590581], [7.1472, 0.002503, 7.151833], [7.146735, 1.795518, 8.94316], [8.912924, 0.002503, 8.917557], [8.938527, 1.795518, 7.151369], [7.1472, 3.586845, 0.005775], [7.151759, 5.367703, 1.796828], [8.938527, 3.587309, 1.79879], [8.942206, 5.367703, 0.005775], [7.152333, 3.581712, 3.584984], [7.152802, 5.367703, 5.370975], [8.940489, 3.582285, 5.370975], [8.940489, 5.367703, 3.585557], [7.152333, 3.581712, 7.156966], [7.151759, 5.367703, 8.945123], [8.938527, 3.587309, 8.94316], [8.940489, 5.367703, 7.156393], [7.1472, 7.148561, 0.005775], [7.146735, 8.939888, 1.79879], [8.938527, 7.148097, 1.79879], [8.912924, 8.914285, 0.005775], [7.152333, 7.153694, 3.584984], [7.151759, 8.941851, 5.370975], [8.940489, 7.153121, 5.370975], [8.938527, 8.939888, 3.590581], [7.152333, 7.153694, 7.156966], [7.146735, 8.939888, 8.94316], [8.938527, 7.148097, 8.94316], [8.938527, 8.939888, 7.151369]]}, "relaxed_by_dft_angstrom": {"symbols": ["Pd", "Cu", "Cu", "Cu", "Cu", "Cu", "Cu", "Cu", "Cu", "Cu", "Cu", "Cu", "Cu", "Cu", "Cu", "Cu", "Cu", "Cu", "Cu", "Cu", "Cu", "Cu", "Cu", "Cu", "Cu", "Cu", "Cu", "Cu", "Cu", "Cu", "Cu", "Cu", "Cu", "Cu", "Cu", "Cu", "Cu", "Cu", "Cu", "Cu", "Cu", "Cu", "Cu", "Cu", "Cu", "Cu", "Cu", "Cu", "Cu", "Cu", "Cu", "Cu", "Cu", "Cu", "Cu", "Cu", "Cu", "Cu", "Cu", "Cu", "Cu", "Cu", "Cu", "Cu", "Cu", "Cu", "Cu", "Cu", "Cu", "Cu", "Cu", "Cu", "Cu", "Cu", "Cu", "Cu", "Cu", "Cu", "Cu", "Cu", "Cu", "Cu", "Cu", "Cu", "Cu", "Cu", "Cu", "Cu", "Cu", "Cu", "Cu", "Cu", "Cu", "Cu", "Cu", "Cu", "Cu", "Cu", "Cu", "Cu", "Cu", "Cu", "Cu", "Cu", "Cu", "Cu", "Cu", "Cu"], "cell": [[10.7304, 0.0, 0.0], [0.0, 10.7304, 0.0], [0.0, 0.0, 10.7304]], "positions": [[0.001142, 0.002503, 0.005775], [0.001142, 1.821121, 1.824393], [1.81976, 0.002503, 1.824393], [1.81976, 1.821121, 0.005775], [0.001142, 0.002503, 3.581826], [0.001142, 1.791838, 5.370975], [1.790477, 0.002503, 5.370975], [1.794157, 1.795518, 3.590581], [0.001142, 0.002503, 7.160124], [0.001142, 1.821121, 8.917557], [1.81976, 0.002503, 8.917557], [1.794157, 1.795518, 7.151369], [0.001142, 3.578554, 0.005775], [0.001142, 5.367703, 1.79511], [1.794157, 3.587309, 1.79879], [1.790477, 5.367703, 0.005775], [0.001142, 3.586845, 3.590117], [0.001142, 5.367703, 5.370975], [1.792194, 3.582285, 5.370975], [1.792194, 5.367703, 3.585557], [0.001142, 3.586845, 7.151833], [0.001142, 5.367703, 8.94684], [1.794157, 3.587309, 8.94316], [1.792194, 5.367703, 7.156393], [0.001142, 7.156852, 0.005775], [0.001142, 8.914285, 1.824393], [1.794157, 7.148097, 1.79879], [1.81976, 8.914285, 0.005775], [0.001142, 7.148561, 3.590117], [0.001142, 8.943568, 5.370975], [1.792194, 7.153121, 5.370975], [1.794157, 8.939888, 3.590581], [0.001142, 7.148561, 7.151833], [0.001142, 8.914285, 8.917557], [1.794157, 7.148097, 8.94316], [1.794157, 8.939888, 7.151369], [3.577193, 0.002503, 0.005775], [3.585948, 1.795518, 1.79879], [5.366342, 0.002503, 1.79511], [5.366342, 1.791838, 0.005775], [3.585484, 0.002503, 3.590117], [3.580924, 1.793556, 5.370975], [5.366342, 0.002503, 5.370975], [5.366342, 1.793556, 3.585557], [3.585484, 0.002503, 7.151833], [3.585948, 1.795518, 8.94316], [5.366342, 0.002503, 8.94684], [5.366342, 1.793556, 7.156393], [3.585484, 3.586845, 0.005775], [3.580924, 5.367703, 1.796828], [5.366342, 3.582285, 1.796828], [5.366342, 5.367703, 0.005775], [3.580351, 3.581712, 3.584984], [3.579882, 5.367703, 5.370975], [5.366342, 3.581243, 5.370975], [5.366342, 5.367703, 3.584515], [3.580351, 3.581712, 7.156966], [3.580924, 5.367703, 8.945123], [5.366342, 3.582285, 8.945123], [5.366342, 5.367703, 7.157435], [3.585484, 7.148561, 0.005775], [3.585948, 8.939888, 1.79879], [5.366342, 7.153121, 1.796828], [5.366342, 8.943568, 0.005775], [3.580351, 7.153694, 3.584984], [3.580924, 8.941851, 5.370975], [5.366342, 7.154163, 5.370975], [5.366342, 8.941851, 3.585557], [3.580351, 7.153694, 7.156966], [3.585948, 8.939888, 8.94316], [5.366342, 7.153121, 8.945123], [5.366342, 8.941851, 7.156393], [7.15549, 0.002503, 0.005775], [7.146736, 1.795518, 1.79879], [8.912924, 0.002503, 1.824393], [8.912924, 1.821121, 0.005775], [7.1472, 0.002503, 3.590117], [7.15176, 1.793556, 5.370975], [8.942206, 0.002503, 5.370975], [8.938527, 1.795518, 3.590581], [7.1472, 0.002503, 7.151833], [7.146736, 1.795518, 8.94316], [8.912924, 0.002503, 8.917557], [8.938527, 1.795518, 7.151369], [7.1472, 3.586845, 0.005775], [7.15176, 5.367703, 1.796828], [8.938527, 3.587309, 1.79879], [8.942206, 5.367703, 0.005775], [7.152333, 3.581712, 3.584984], [7.152802, 5.367703, 5.370975], [8.940489, 3.582285, 5.370975], [8.940489, 5.367703, 3.585557], [7.152333, 3.581712, 7.156966], [7.15176, 5.367703, 8.945123], [8.938527, 3.587309, 8.94316], [8.940489, 5.367703, 7.156393], [7.1472, 7.148561, 0.005775], [7.146736, 8.939888, 1.79879], [8.938527, 7.148097, 1.79879], [8.912924, 8.914285, 0.005775], [7.152333, 7.153694, 3.584984], [7.15176, 8.941851, 5.370975], [8.940489, 7.153121, 5.370975], [8.938527, 8.939888, 3.590581], [7.152333, 7.153694, 7.156966], [7.146736, 8.939888, 8.94316], [8.938527, 7.148097, 8.94316], [8.938527, 8.939888, 7.151369]]}}, {"cell": "clean Σ5(210) tilt boundary", "dft_version": "0.2.0", "k_mesh": [5, 4, 2], "energy_eV": -583541.2245810655, "stress_GPa": [[1.6863, 0.0022, -0.0422], [0.0022, 2.2322, -0.0148], [-0.0422, -0.0148, 0.4077]], "total_site_moment_bohr_magnetons": 0.0, "start_made_by": "relaxation in the learned potential PET-OMat", "start_angstrom": {"symbols": ["Cu", "Cu", "Cu", "Cu", "Cu", "Cu", "Cu", "Cu", "Cu", "Cu", "Cu", "Cu", "Cu", "Cu", "Cu", "Cu", "Cu", "Cu", "Cu", "Cu", "Cu", "Cu", "Cu", "Cu", "Cu", "Cu", "Cu", "Cu", "Cu", "Cu", "Cu", "Cu", "Cu", "Cu", "Cu", "Cu", "Cu", "Cu", "Cu", "Cu", "Cu", "Cu", "Cu", "Cu", "Cu", "Cu", "Cu", "Cu", "Cu", "Cu", "Cu", "Cu", "Cu", "Cu", "Cu", "Cu", "Cu", "Cu", "Cu", "Cu", "Cu", "Cu", "Cu", "Cu", "Cu", "Cu", "Cu", "Cu", "Cu", "Cu", "Cu", "Cu", "Cu", "Cu", "Cu", "Cu", "Cu", "Cu", "Cu", "Cu", "Cu", "Cu", "Cu", "Cu", "Cu", "Cu", "Cu", "Cu"], "cell": [[7.1536, 0.0, 0.0], [0.0, 7.997968, -0.0], [1.758593, 0.866447, 18.300013]], "positions": [[3.562939, 0.94351, 14.136372], [5.345896, 2.512504, 15.267033], [3.558247, 4.099285, 15.811182], [3.557075, 1.659672, 16.693875], [5.344671, 3.305756, 17.542357], [7.162472, 0.019972, 0.011272], [1.796867, 1.599619, 0.7802], [3.584463, 3.245703, 1.628682], [3.583291, 0.806091, 2.511375], [1.795642, 2.392871, 3.055524], [1.790199, 7.960849, 4.186185], [5.35631, 2.478692, 12.999108], [3.5673, 4.066663, 12.468196], [3.568505, 1.630725, 11.571535], [5.35801, 3.269943, 10.727348], [1.781552, 0.850951, 9.980081], [3.570769, 2.452688, 9.161279], [5.359986, 4.054424, 8.342476], [1.783528, 1.635432, 7.595209], [3.573033, 3.27465, 6.751022], [3.574239, 0.838712, 5.854361], [1.785228, 2.426683, 5.32345], [5.351339, 4.942494, 14.136372], [7.134296, 6.511488, 15.267033], [5.346647, 8.098268, 15.811182], [5.345475, 5.658656, 16.693875], [7.133071, 7.30474, 17.542357], [1.797272, 4.018956, 0.011272], [3.585267, 5.598603, 0.7802], [5.372863, 7.244687, 1.628682], [5.371691, 4.805074, 2.511375], [3.584042, 6.391855, 3.055524], [3.578599, 3.961865, 4.186185], [7.14471, 6.477676, 12.999108], [5.3557, 8.065647, 12.468196], [5.356905, 5.629709, 11.571535], [7.14641, 7.268927, 10.727348], [3.569952, 4.849935, 9.980081], [5.359169, 6.451671, 9.161279], [7.148386, 8.053408, 8.342476], [3.571928, 5.634416, 7.595209], [5.361433, 7.273634, 6.751022], [5.362639, 4.837696, 5.854361], [3.573628, 6.425667, 5.32345], [7.139739, 0.94351, 14.136372], [1.769096, 2.512504, 15.267033], [7.135047, 4.099285, 15.811182], [7.133875, 1.659672, 16.693875], [1.767871, 3.305756, 17.542357], [3.585672, 0.019972, 0.011272], [5.373667, 1.599619, 0.7802], [7.161263, 3.245703, 1.628682], [7.160091, 0.806091, 2.511375], [5.372442, 2.392871, 3.055524], [5.366999, 7.960849, 4.186185], [1.77951, 2.478692, 12.999108], [7.1441, 4.066663, 12.468196], [7.145305, 1.630725, 11.571535], [1.78121, 3.269943, 10.727348], [5.358352, 0.850951, 9.980081], [7.147569, 2.452688, 9.161279], [1.783186, 4.054424, 8.342476], [5.360328, 1.635432, 7.595209], [7.149833, 3.27465, 6.751022], [7.151039, 0.838712, 5.854361], [5.362028, 2.426683, 5.32345], [1.774539, 4.942494, 14.136372], [3.557496, 6.511488, 15.267033], [1.769847, 8.098268, 15.811182], [1.768675, 5.658656, 16.693875], [3.556271, 7.30474, 17.542357], [5.374072, 4.018956, 0.011272], [7.162067, 5.598603, 0.7802], [1.796063, 7.244687, 1.628682], [1.794891, 4.805074, 2.511375], [7.160842, 6.391855, 3.055524], [7.155399, 3.961865, 4.186185], [3.56791, 6.477676, 12.999108], [1.7789, 8.065647, 12.468196], [1.780105, 5.629709, 11.571535], [3.56961, 7.268927, 10.727348], [7.146752, 4.849935, 9.980081], [1.782369, 6.451671, 9.161279], [3.571586, 8.053408, 8.342476], [7.148728, 5.634416, 7.595209], [1.784633, 7.273634, 6.751022], [1.785839, 4.837696, 5.854361], [7.150428, 6.425667, 5.32345]]}, "relaxed_by_dft_angstrom": {"symbols": ["Cu", "Cu", "Cu", "Cu", "Cu", "Cu", "Cu", "Cu", "Cu", "Cu", "Cu", "Cu", "Cu", "Cu", "Cu", "Cu", "Cu", "Cu", "Cu", "Cu", "Cu", "Cu", "Cu", "Cu", "Cu", "Cu", "Cu", "Cu", "Cu", "Cu", "Cu", "Cu", "Cu", "Cu", "Cu", "Cu", "Cu", "Cu", "Cu", "Cu", "Cu", "Cu", "Cu", "Cu", "Cu", "Cu", "Cu", "Cu", "Cu", "Cu", "Cu", "Cu", "Cu", "Cu", "Cu", "Cu", "Cu", "Cu", "Cu", "Cu", "Cu", "Cu", "Cu", "Cu", "Cu", "Cu", "Cu", "Cu", "Cu", "Cu", "Cu", "Cu", "Cu", "Cu", "Cu", "Cu", "Cu", "Cu", "Cu", "Cu", "Cu", "Cu", "Cu", "Cu", "Cu", "Cu", "Cu", "Cu"], "cell": [[7.1536, 0.0, 0.0], [0.0, 7.997968, 0.0], [1.758593, 0.866447, 18.300013]], "positions": [[3.562939, 0.94351, 14.136372], [5.345896, 2.512504, 15.267033], [3.558247, 4.099284, 15.811182], [3.557075, 1.659672, 16.693875], [5.344671, 3.305756, 17.542357], [7.162473, 0.019972, 0.011272], [1.796867, 1.599619, 0.7802], [3.584463, 3.245703, 1.628682], [3.583291, 0.806091, 2.511375], [1.795642, 2.392871, 3.055524], [1.790199, 7.960849, 4.186185], [5.35631, 2.478692, 12.999108], [3.5673, 4.066663, 12.468196], [3.568505, 1.630725, 11.571535], [5.35801, 3.269943, 10.727348], [1.781552, 0.850951, 9.980081], [3.570769, 2.452687, 9.161279], [5.359986, 4.054424, 8.342476], [1.783528, 1.635432, 7.595209], [3.573033, 3.27465, 6.751022], [3.574239, 0.838712, 5.854361], [1.785228, 2.426683, 5.32345], [5.351339, 4.942494, 14.136372], [7.134296, 6.511488, 15.267033], [5.346647, 8.098268, 15.811182], [5.345475, 5.658656, 16.693875], [7.133071, 7.30474, 17.542357], [1.797273, 4.018956, 0.011272], [3.585267, 5.598603, 0.7802], [5.372863, 7.244687, 1.628682], [5.371691, 4.805075, 2.511375], [3.584042, 6.391855, 3.055524], [3.578599, 3.961865, 4.186185], [7.14471, 6.477676, 12.999108], [5.3557, 8.065647, 12.468196], [5.356905, 5.629709, 11.571535], [7.14641, 7.268927, 10.727348], [3.569952, 4.849935, 9.980081], [5.359169, 6.451672, 9.161279], [7.148386, 8.053408, 8.342476], [3.571928, 5.634416, 7.595209], [5.361433, 7.273634, 6.751022], [5.362639, 4.837696, 5.854361], [3.573628, 6.425667, 5.32345], [7.139739, 0.94351, 14.136372], [1.769096, 2.512504, 15.267033], [7.135047, 4.099284, 15.811182], [7.133875, 1.659672, 16.693875], [1.767871, 3.305756, 17.542357], [3.585673, 0.019972, 0.011272], [5.373667, 1.599619, 0.7802], [7.161263, 3.245703, 1.628682], [7.160091, 0.806091, 2.511375], [5.372442, 2.392871, 3.055524], [5.366999, 7.960849, 4.186185], [1.77951, 2.478692, 12.999108], [7.1441, 4.066663, 12.468196], [7.145305, 1.630725, 11.571535], [1.78121, 3.269943, 10.727348], [5.358352, 0.850951, 9.980081], [7.147569, 2.452687, 9.161279], [1.783186, 4.054424, 8.342476], [5.360328, 1.635432, 7.595209], [7.149833, 3.27465, 6.751022], [7.151039, 0.838712, 5.854361], [5.362028, 2.426683, 5.32345], [1.774539, 4.942494, 14.136372], [3.557496, 6.511488, 15.267033], [1.769847, 8.098268, 15.811182], [1.768675, 5.658656, 16.693875], [3.556271, 7.30474, 17.542357], [5.374073, 4.018956, 0.011272], [7.162067, 5.598603, 0.7802], [1.796063, 7.244687, 1.628682], [1.794891, 4.805075, 2.511375], [7.160842, 6.391855, 3.055524], [7.155399, 3.961865, 4.186185], [3.56791, 6.477676, 12.999108], [1.7789, 8.065647, 12.468196], [1.780105, 5.629709, 11.571535], [3.56961, 7.268927, 10.727348], [7.146752, 4.849935, 9.980081], [1.782369, 6.451672, 9.161279], [3.571586, 8.053408, 8.342476], [7.148728, 5.634416, 7.595209], [1.784633, 7.273634, 6.751022], [1.785839, 4.837696, 5.854361], [7.150428, 6.425667, 5.32345]]}}, {"cell": "Σ5(210) tilt boundary with one Pd", "site": "in place of one Cu, 0.0 Å from site 3, 12 neighbours at 2.64–2.71 Å and the next at 3.54", "energy_from_the_grain_eV": -0.374, "k_mesh": [5, 4, 2], "energy_eV": -583896.4454598544, "stress_GPa": [[1.2723, 0.0017, -0.0457], [0.0017, 1.9677, 0.012], [-0.0457, 0.012, -0.0935]], "total_site_moment_bohr_magnetons": 0.0, "start_made_by": "relaxation in the learned potential PET-OMat", "start_angstrom": {"symbols": ["Cu", "Cu", "Cu", "Cu", "Cu", "Cu", "Cu", "Cu", "Cu", "Cu", "Cu", "Cu", "Cu", "Cu", "Cu", "Cu", "Cu", "Cu", "Cu", "Cu", "Cu", "Cu", "Cu", "Cu", "Cu", "Cu", "Cu", "Cu", "Cu", "Cu", "Cu", "Cu", "Cu", "Cu", "Cu", "Cu", "Cu", "Cu", "Cu", "Cu", "Cu", "Cu", "Cu", "Cu", "Cu", "Cu", "Cu", "Cu", "Cu", "Cu", "Cu", "Cu", "Cu", "Cu", "Cu", "Cu", "Cu", "Cu", "Cu", "Cu", "Cu", "Cu", "Cu", "Cu", "Cu", "Cu", "Cu", "Cu", "Cu", "Cu", "Cu", "Cu", "Cu", "Cu", "Cu", "Cu", "Pd", "Cu", "Cu", "Cu", "Cu", "Cu", "Cu", "Cu", "Cu", "Cu", "Cu", "Cu"], "cell": [[7.1536, 0.0, 0.0], [0.0, 7.997968, 0.0], [1.758593, 0.866447, 18.300013]], "positions": [[3.563956, 0.941317, 14.141793], [5.345979, 2.505754, 15.26982], [3.558776, 4.094733, 15.801197], [3.555432, 1.659124, 16.694102], [5.344418, 3.305583, 17.534542], [7.161688, 0.023555, 0.014375], [1.796256, 1.603433, 0.775712], [3.583453, 3.244808, 1.610328], [3.581823, 0.808592, 2.497447], [1.816503, 2.397773, 3.054566], [1.797314, 7.97633, 4.191776], [5.356694, 2.478289, 13.00676], [3.566545, 4.065977, 12.48031], [3.568391, 1.628578, 11.584643], [5.358627, 3.270049, 10.743159], [1.781433, 0.851297, 9.994984], [3.571011, 2.452039, 9.183022], [5.360258, 4.055433, 8.369761], [1.78428, 1.637156, 7.613289], [3.573701, 3.270885, 6.782003], [3.574856, 0.837201, 5.881201], [1.810221, 2.425288, 5.337347], [5.351867, 4.941619, 14.138147], [7.134102, 6.510902, 15.269693], [5.345767, 8.094673, 15.814766], [5.345178, 5.657768, 16.688614], [7.13547, 7.307323, 17.542465], [1.79664, 4.019188, -0.006492], [3.584092, 5.608043, 0.770559], [5.373642, 7.256331, 1.627258], [5.349391, 4.818117, 2.456078], [3.582874, 6.404636, 3.057804], [3.578391, 3.994992, 4.191763], [7.143756, 6.478443, 13.004039], [5.355338, 8.065068, 12.477202], [5.357268, 5.630223, 11.579888], [7.146901, 7.270856, 10.736078], [3.570364, 4.851873, 9.996693], [5.361539, 6.454941, 9.172289], [7.148577, 8.056728, 8.35153], [3.572619, 5.64323, 7.614391], [5.365185, 7.282413, 6.761459], [5.341667, 4.847395, 5.919151], [3.574192, 6.435057, 5.330253], [7.139332, 0.940376, 14.141613], [1.768976, 2.507329, 15.269181], [7.134688, 4.095124, 15.801735], [7.134911, 1.657777, 16.69313], [1.7672, 3.304987, 17.536216], [3.585366, 0.022873, 0.005732], [5.37291, 1.603067, 0.775409], [7.160634, 3.236284, 1.607788], [7.15948, 0.820403, 2.521877], [5.348793, 2.396302, 3.054091], [5.360346, 7.974922, 4.191452], [1.779017, 2.477904, 13.006435], [7.145102, 4.066544, 12.479262], [7.145685, 1.629226, 11.583946], [1.781053, 3.270383, 10.742843], [5.359105, 0.851314, 9.994498], [7.147905, 2.451376, 9.180334], [1.78411, 4.055498, 8.369331], [5.360957, 1.637656, 7.613066], [7.150435, 3.261412, 6.785089], [7.151909, 0.849025, 5.854105], [5.339122, 2.426074, 5.336938], [1.774032, 4.943843, 14.139672], [3.557398, 6.509318, 15.269776], [1.770473, 8.095272, 15.811957], [1.768143, 5.656776, 16.689801], [3.55286, 7.307484, 17.542253], [5.373572, 4.019303, -0.005863], [7.161832, 5.600003, 0.77635], [1.793231, 7.256171, 1.627154], [1.81525, 4.818492, 2.456606], [7.159439, 6.408752, 3.052462], [7.155013, 3.975107, 4.193118], [3.568411, 6.477745, 13.004368], [1.779226, 8.064582, 12.480676], [1.779867, 5.630584, 11.58047], [3.569544, 7.26935, 10.736452], [7.146901, 4.851607, 9.994787], [1.781035, 6.454917, 9.172323], [3.572129, 8.055809, 8.358489], [7.149125, 5.635663, 7.608728], [1.782001, 7.282611, 6.761233], [1.808116, 4.847061, 5.919462], [7.151136, 6.434347, 5.331611]]}, "relaxed_by_dft_angstrom": {"symbols": ["Cu", "Cu", "Cu", "Cu", "Cu", "Cu", "Cu", "Cu", "Cu", "Cu", "Cu", "Cu", "Cu", "Cu", "Cu", "Cu", "Cu", "Cu", "Cu", "Cu", "Cu", "Cu", "Cu", "Cu", "Cu", "Cu", "Cu", "Cu", "Cu", "Cu", "Cu", "Cu", "Cu", "Cu", "Cu", "Cu", "Cu", "Cu", "Cu", "Cu", "Cu", "Cu", "Cu", "Cu", "Cu", "Cu", "Cu", "Cu", "Cu", "Cu", "Cu", "Cu", "Cu", "Cu", "Cu", "Cu", "Cu", "Cu", "Cu", "Cu", "Cu", "Cu", "Cu", "Cu", "Cu", "Cu", "Cu", "Cu", "Cu", "Cu", "Cu", "Cu", "Cu", "Cu", "Cu", "Cu", "Pd", "Cu", "Cu", "Cu", "Cu", "Cu", "Cu", "Cu", "Cu", "Cu", "Cu", "Cu"], "cell": [[7.1536, 0.0, 0.0], [0.0, 7.997968, 0.0], [1.758593, 0.866447, 18.300013]], "positions": [[3.563956, 0.941317, 14.141793], [5.345979, 2.505754, 15.26982], [3.558776, 4.094733, 15.801197], [3.555432, 1.659124, 16.694102], [5.344418, 3.305583, 17.534542], [7.161688, 0.023555, 0.014375], [1.796256, 1.603433, 0.775712], [3.583453, 3.244808, 1.610328], [3.581823, 0.808592, 2.497447], [1.816503, 2.397773, 3.054566], [1.797314, 7.97633, 4.191776], [5.356694, 2.478289, 13.00676], [3.566545, 4.065977, 12.48031], [3.568391, 1.628578, 11.584643], [5.358627, 3.270049, 10.743159], [1.781433, 0.851297, 9.994984], [3.571011, 2.452039, 9.183022], [5.360258, 4.055433, 8.369761], [1.78428, 1.637156, 7.613289], [3.573701, 3.270885, 6.782003], [3.574856, 0.837201, 5.881201], [1.810221, 2.425288, 5.337347], [5.351867, 4.941619, 14.138147], [7.134102, 6.510902, 15.269693], [5.345767, 8.094673, 15.814766], [5.345178, 5.657768, 16.688614], [7.13547, 7.307323, 17.542465], [1.79664, 4.019188, -0.006492], [3.584092, 5.608043, 0.770559], [5.373642, 7.256331, 1.627258], [5.349391, 4.818117, 2.456078], [3.582874, 6.404636, 3.057804], [3.578391, 3.994992, 4.191763], [7.143756, 6.478443, 13.004039], [5.355338, 8.065068, 12.477202], [5.357268, 5.630223, 11.579888], [7.146901, 7.270856, 10.736078], [3.570364, 4.851873, 9.996693], [5.361539, 6.454941, 9.172289], [7.148577, 8.056728, 8.35153], [3.572619, 5.64323, 7.614391], [5.365185, 7.282413, 6.761459], [5.341667, 4.847395, 5.919151], [3.574192, 6.435057, 5.330253], [7.139332, 0.940376, 14.141613], [1.768976, 2.507329, 15.269181], [7.134688, 4.095124, 15.801735], [7.134911, 1.657777, 16.69313], [1.7672, 3.304987, 17.536216], [3.585366, 0.022873, 0.005732], [5.37291, 1.603067, 0.775409], [7.160634, 3.236284, 1.607788], [7.15948, 0.820403, 2.521877], [5.348793, 2.396302, 3.054091], [5.360346, 7.974922, 4.191452], [1.779017, 2.477904, 13.006435], [7.145102, 4.066544, 12.479262], [7.145685, 1.629226, 11.583946], [1.781053, 3.270383, 10.742843], [5.359105, 0.851314, 9.994498], [7.147905, 2.451376, 9.180334], [1.78411, 4.055498, 8.369331], [5.360957, 1.637656, 7.613066], [7.150435, 3.261412, 6.785089], [7.151909, 0.849025, 5.854105], [5.339122, 2.426074, 5.336938], [1.774032, 4.943843, 14.139672], [3.557398, 6.509318, 15.269776], [1.770473, 8.095272, 15.811957], [1.768143, 5.656776, 16.689801], [3.55286, 7.307484, 17.542253], [5.373572, 4.019303, -0.005863], [7.161832, 5.600003, 0.77635], [1.793231, 7.256171, 1.627154], [1.81525, 4.818492, 2.456606], [7.159439, 6.408752, 3.052462], [7.155013, 3.975107, 4.193118], [3.568411, 6.477745, 13.004368], [1.779226, 8.064582, 12.480676], [1.779867, 5.630584, 11.58047], [3.569544, 7.26935, 10.736452], [7.146901, 4.851607, 9.994787], [1.781035, 6.454917, 9.172323], [3.572129, 8.055809, 8.358489], [7.149125, 5.635663, 7.608728], [1.782001, 7.282611, 6.761233], [1.808116, 4.847061, 5.919462], [7.151136, 6.434347, 5.331611]]}}, {"cell": "Σ5(210) tilt boundary with one Pd", "site": "in place of one Cu, 0.2 Å from site 2, 11 neighbours at 2.51–2.74 Å and the next at 3.19", "energy_from_the_grain_eV": -0.188, "k_mesh": [5, 4, 2], "energy_eV": -583896.2620422071, "stress_GPa": [[1.166, 0.0015, -0.048], [0.0015, 1.6968, -0.139], [-0.048, -0.139, 0.1743]], "total_site_moment_bohr_magnetons": 0.0, "start_made_by": "relaxation in the learned potential PET-OMat", "start_angstrom": {"symbols": ["Cu", "Cu", "Cu", "Cu", "Cu", "Cu", "Cu", "Cu", "Cu", "Cu", "Cu", "Cu", "Cu", "Cu", "Cu", "Cu", "Cu", "Cu", "Cu", "Cu", "Cu", "Cu", "Cu", "Cu", "Cu", "Cu", "Cu", "Cu", "Cu", "Cu", "Cu", "Cu", "Cu", "Cu", "Cu", "Cu", "Cu", "Cu", "Cu", "Cu", "Cu", "Cu", "Cu", "Cu", "Cu", "Cu", "Cu", "Cu", "Cu", "Cu", "Cu", "Cu", "Cu", "Cu", "Cu", "Cu", "Cu", "Cu", "Cu", "Cu", "Cu", "Cu", "Cu", "Cu", "Cu", "Cu", "Cu", "Cu", "Cu", "Cu", "Cu", "Cu", "Cu", "Cu", "Cu", "Cu", "Cu", "Cu", "Cu", "Cu", "Cu", "Cu", "Cu", "Cu", "Cu", "Cu", "Pd", "Cu"], "cell": [[7.1536, 0.0, 0.0], [0.0, 7.997968, 0.0], [1.758593, 0.866447, 18.300013]], "positions": [[3.563212, 0.939678, 14.142617], [5.345142, 2.472145, 15.274839], [3.5579, 4.059867, 15.808953], [3.556477, 1.617272, 16.69795], [5.343452, 3.263448, 17.543299], [7.162181, -0.025457, 0.014507], [1.796478, 1.552195, 0.77953], [3.581107, 3.196545, 1.62044], [3.577074, 0.757592, 2.505553], [1.794897, 2.346068, 3.054604], [1.78994, 7.945538, 4.200317], [5.356203, 2.513455, 13.009121], [3.567273, 4.101277, 12.470512], [3.56968, 1.666824, 11.584812], [5.35815, 3.310587, 10.737497], [1.781683, 0.892882, 9.999739], [3.568546, 2.49887, 9.179093], [5.360285, 4.102248, 8.356426], [1.783691, 1.682108, 7.616921], [3.577666, 3.301033, 6.764912], [3.584773, 0.890658, 5.88365], [1.78472, 2.405084, 5.321164], [5.351182, 4.939931, 14.142997], [7.134175, 6.471162, 15.281282], [5.347522, 8.058276, 15.809533], [5.343844, 5.618563, 16.701749], [7.132789, 7.2645, 17.553143], [1.796794, 3.977486, 0.016133], [3.580693, 5.556603, 0.788163], [5.372235, 7.200587, 1.644086], [5.371127, 4.762505, 2.473359], [3.580215, 6.336429, 3.073816], [3.634559, 3.909177, 4.151119], [7.14573, 6.510114, 13.014734], [5.356308, 8.09805, 12.472811], [5.357069, 5.664681, 11.586356], [7.148444, 7.305688, 10.744045], [3.567635, 4.89382, 9.987856], [5.359713, 6.491492, 9.182988], [7.155679, 8.10058, 8.368201], [3.576447, 5.683516, 7.600156], [5.361517, 7.337292, 6.813251], [5.361865, 4.862127, 5.872534], [3.660465, 6.530867, 5.332086], [7.139536, 0.941308, 14.141939], [1.770048, 2.472189, 15.272166], [7.135353, 4.058183, 15.806195], [7.134314, 1.617237, 16.697505], [1.768808, 3.263145, 17.542423], [3.585453, -0.0252, 0.014248], [5.373407, 1.551966, 0.778347], [7.163544, 3.196662, 1.620535], [7.164866, 0.757801, 2.505266], [5.371165, 2.347852, 3.049212], [5.366834, 8.004986, 4.180259], [1.779638, 2.51491, 13.005505], [7.144113, 4.100971, 12.470959], [7.14446, 1.667425, 11.584621], [1.781545, 3.312757, 10.731819], [5.358719, 0.891295, 9.996077], [7.150258, 2.499072, 9.179132], [1.783641, 4.104715, 8.336721], [5.360803, 1.69191, 7.62048], [7.145444, 3.301472, 6.764833], [7.139788, 0.889616, 5.88402], [5.362543, 2.455501, 5.327689], [1.775113, 4.939971, 14.142912], [3.55823, 6.473133, 15.278893], [1.76909, 8.058153, 15.808327], [1.770135, 5.619085, 16.701576], [3.555928, 7.26517, 17.549663], [5.374146, 3.974257, 0.004118], [7.165918, 5.556833, 0.788579], [1.795441, 7.194334, 1.640127], [1.794039, 4.752315, 2.533519], [7.163004, 6.336803, 3.074343], [7.098912, 3.90894, 4.151506], [3.566963, 6.51126, 13.013142], [1.778331, 8.100024, 12.474751], [1.780195, 5.666248, 11.583091], [3.5678, 7.305591, 10.743043], [7.149785, 4.893939, 9.98817], [1.782492, 6.494433, 9.168419], [3.564594, 8.100841, 8.368013], [7.145155, 5.682953, 7.599901], [1.78474, 7.337632, 6.751538], [1.787065, 4.913356, 5.718792], [7.064313, 6.529246, 5.332474]]}, "relaxed_by_dft_angstrom": {"symbols": ["Cu", "Cu", "Cu", "Cu", "Cu", "Cu", "Cu", "Cu", "Cu", "Cu", "Cu", "Cu", "Cu", "Cu", "Cu", "Cu", "Cu", "Cu", "Cu", "Cu", "Cu", "Cu", "Cu", "Cu", "Cu", "Cu", "Cu", "Cu", "Cu", "Cu", "Cu", "Cu", "Cu", "Cu", "Cu", "Cu", "Cu", "Cu", "Cu", "Cu", "Cu", "Cu", "Cu", "Cu", "Cu", "Cu", "Cu", "Cu", "Cu", "Cu", "Cu", "Cu", "Cu", "Cu", "Cu", "Cu", "Cu", "Cu", "Cu", "Cu", "Cu", "Cu", "Cu", "Cu", "Cu", "Cu", "Cu", "Cu", "Cu", "Cu", "Cu", "Cu", "Cu", "Cu", "Cu", "Cu", "Cu", "Cu", "Cu", "Cu", "Cu", "Cu", "Cu", "Cu", "Cu", "Cu", "Pd", "Cu"], "cell": [[7.1536, 0.0, 0.0], [0.0, 7.997968, 0.0], [1.758593, 0.866447, 18.300013]], "positions": [[3.563212, 0.939678, 14.142617], [5.345142, 2.472145, 15.274839], [3.5579, 4.059867, 15.808953], [3.556477, 1.617272, 16.69795], [5.343452, 3.263448, 17.543299], [7.162181, -0.025457, 0.014507], [1.796478, 1.552195, 0.77953], [3.581107, 3.196545, 1.62044], [3.577074, 0.757592, 2.505553], [1.794897, 2.346068, 3.054604], [1.78994, 7.945538, 4.200317], [5.356203, 2.513455, 13.009121], [3.567273, 4.101277, 12.470512], [3.56968, 1.666824, 11.584812], [5.35815, 3.310587, 10.737497], [1.781683, 0.892882, 9.999739], [3.568546, 2.49887, 9.179093], [5.360285, 4.102248, 8.356426], [1.783691, 1.682108, 7.616921], [3.577666, 3.301033, 6.764912], [3.584773, 0.890658, 5.88365], [1.78472, 2.405084, 5.321164], [5.351182, 4.939931, 14.142997], [7.134175, 6.471162, 15.281282], [5.347522, 8.058276, 15.809533], [5.343844, 5.618563, 16.701749], [7.132789, 7.2645, 17.553143], [1.796794, 3.977486, 0.016133], [3.580693, 5.556603, 0.788163], [5.372235, 7.200587, 1.644086], [5.371127, 4.762505, 2.473359], [3.580215, 6.336429, 3.073816], [3.634559, 3.909177, 4.151119], [7.14573, 6.510114, 13.014734], [5.356308, 8.09805, 12.472811], [5.357069, 5.664681, 11.586356], [7.148444, 7.305688, 10.744045], [3.567635, 4.89382, 9.987856], [5.359713, 6.491492, 9.182988], [7.155679, 8.10058, 8.368201], [3.576447, 5.683516, 7.600156], [5.361517, 7.337292, 6.813251], [5.361865, 4.862127, 5.872534], [3.660465, 6.530867, 5.332086], [7.139536, 0.941308, 14.141939], [1.770048, 2.472189, 15.272166], [7.135353, 4.058183, 15.806195], [7.134314, 1.617237, 16.697505], [1.768808, 3.263145, 17.542423], [3.585453, -0.0252, 0.014248], [5.373407, 1.551966, 0.778347], [7.163544, 3.196662, 1.620535], [7.164866, 0.757801, 2.505266], [5.371165, 2.347852, 3.049212], [5.366834, 8.004986, 4.180259], [1.779638, 2.51491, 13.005505], [7.144113, 4.100971, 12.470959], [7.14446, 1.667425, 11.584621], [1.781545, 3.312757, 10.731819], [5.358719, 0.891295, 9.996077], [7.150258, 2.499072, 9.179132], [1.783641, 4.104715, 8.336721], [5.360803, 1.69191, 7.62048], [7.145444, 3.301472, 6.764833], [7.139788, 0.889616, 5.88402], [5.362543, 2.455501, 5.327689], [1.775113, 4.939971, 14.142912], [3.55823, 6.473133, 15.278893], [1.76909, 8.058153, 15.808327], [1.770135, 5.619085, 16.701576], [3.555928, 7.26517, 17.549663], [5.374146, 3.974257, 0.004118], [7.165918, 5.556833, 0.788579], [1.795441, 7.194334, 1.640127], [1.794039, 4.752315, 2.533519], [7.163004, 6.336803, 3.074343], [7.098912, 3.90894, 4.151506], [3.566963, 6.51126, 13.013142], [1.778331, 8.100024, 12.474751], [1.780195, 5.666248, 11.583091], [3.5678, 7.305591, 10.743043], [7.149785, 4.893939, 9.98817], [1.782492, 6.494433, 9.168419], [3.564594, 8.100841, 8.368013], [7.145155, 5.682953, 7.599901], [1.78474, 7.337632, 6.751538], [1.787065, 4.913356, 5.718792], [7.064313, 6.529246, 5.332474]]}}, {"cell": "Σ5(210) tilt boundary with one Pd", "site": "in place of one Cu, 0.0 Å from site 5, with like sites only 2.50 Å apart, 12 neighbours at 2.48–2.64 Å and the next at 3.51", "energy_from_the_grain_eV": -0.03, "k_mesh": [5, 4, 2], "energy_eV": -583896.0973812981, "stress_GPa": [[1.0755, -0.0006, -0.0465], [-0.0006, 1.6571, 0.0342], [-0.0465, 0.0342, -0.2867]], "total_site_moment_bohr_magnetons": 0.0, "start_made_by": "relaxation in the learned potential PET-OMat", "start_angstrom": {"symbols": ["Cu", "Cu", "Cu", "Cu", "Cu", "Cu", "Cu", "Cu", "Cu", "Cu", "Cu", "Cu", "Cu", "Cu", "Cu", "Cu", "Cu", "Cu", "Cu", "Cu", "Cu", "Cu", "Cu", "Cu", "Cu", "Cu", "Cu", "Cu", "Cu", "Cu", "Cu", "Cu", "Cu", "Cu", "Cu", "Cu", "Cu", "Cu", "Cu", "Cu", "Cu", "Cu", "Cu", "Cu", "Cu", "Cu", "Cu", "Cu", "Pd", "Cu", "Cu", "Cu", "Cu", "Cu", "Cu", "Cu", "Cu", "Cu", "Cu", "Cu", "Cu", "Cu", "Cu", "Cu", "Cu", "Cu", "Cu", "Cu", "Cu", "Cu", "Cu", "Cu", "Cu", "Cu", "Cu", "Cu", "Cu", "Cu", "Cu", "Cu", "Cu", "Cu", "Cu", "Cu", "Cu", "Cu", "Cu", "Cu"], "cell": [[7.1536, 0.0, 0.0], [0.0, 7.997968, 0.0], [1.758593, 0.866447, 18.300013]], "positions": [[3.565517, 0.940752, 14.122461], [5.346421, 2.513284, 15.260875], [3.571292, 4.110587, 15.780399], [3.572553, 1.640407, 16.680488], [5.344961, 3.304908, 17.542754], [7.162111, -0.017394, 0.033875], [1.832138, 1.579792, 0.815427], [3.584297, 3.244415, 1.653909], [3.582831, 0.791354, 2.528632], [1.80268, 2.381605, 3.080996], [1.787303, 7.962723, 4.198718], [5.355894, 2.481557, 12.995039], [3.565983, 4.068707, 12.468225], [3.573688, 1.632895, 11.564353], [5.358058, 3.275462, 10.727636], [1.781408, 0.85684, 9.984034], [3.571664, 2.460057, 9.16345], [5.359632, 4.063148, 8.347847], [1.783828, 1.643087, 7.605341], [3.573412, 3.285066, 6.761636], [3.573754, 0.851568, 5.858115], [1.78329, 2.439693, 5.343481], [5.35122, 4.949834, 14.130279], [7.129438, 6.524903, 15.262138], [5.34617, 8.097861, 15.80721], [5.34582, 5.660851, 16.696363], [7.12882, 7.301162, 17.548526], [1.829261, 4.040958, 0.044338], [3.585149, 5.606212, 0.801638], [5.370895, 7.229233, 1.644524], [5.366319, 4.801885, 2.547084], [3.583123, 6.387794, 3.078164], [3.578039, 3.960894, 4.208887], [7.143591, 6.478298, 12.995656], [5.355053, 8.066326, 12.462709], [5.35668, 5.632358, 11.570087], [7.146398, 7.272341, 10.727529], [3.570799, 4.855835, 9.98268], [5.359334, 6.45859, 9.164476], [7.148671, 8.061474, 8.347804], [3.572629, 5.643667, 7.603909], [5.362333, 7.285308, 6.759512], [5.362456, 4.850904, 5.862332], [3.573936, 6.439746, 5.340123], [7.138064, 0.940199, 14.122655], [1.770134, 2.497472, 15.21589], [7.123096, 4.111221, 15.779556], [7.119307, 1.639141, 16.679159], [1.76782, 3.310074, 17.551564], [3.586156, 0.010171, 0.013035], [5.338468, 1.57954, 0.815233], [7.160512, 3.25864, 1.69697], [7.15997, 0.802599, 2.517379], [5.364228, 2.380932, 3.080916], [5.370514, 7.961506, 4.198387], [1.778993, 2.474903, 12.965277], [7.144877, 4.068736, 12.469069], [7.139407, 1.632781, 11.564451], [1.780673, 3.278041, 10.715707], [5.35794, 0.854447, 9.979871], [7.146177, 2.45967, 9.163704], [1.783609, 4.064598, 8.343584], [5.360188, 1.642972, 7.604294], [7.149272, 3.286286, 6.763524], [7.151731, 0.849689, 5.862843], [5.364303, 2.439221, 5.343017], [1.774633, 4.95289, 14.131404], [3.563333, 6.523055, 15.261962], [1.771081, 8.102525, 15.808986], [1.768751, 5.706946, 16.687628], [3.56086, 7.30151, 17.548158], [5.342063, 4.04097, 0.045439], [7.162555, 5.584777, 0.794973], [1.797351, 7.229419, 1.644017], [1.799535, 4.802058, 2.544879], [7.16057, 6.387637, 3.067883], [7.156156, 3.963701, 4.209173], [3.567519, 6.478111, 12.995324], [1.778666, 8.064408, 12.463229], [1.779394, 5.631233, 11.570159], [3.568851, 7.272164, 10.727002], [7.145373, 4.855774, 9.982088], [1.782008, 6.458219, 9.164906], [3.570761, 8.061258, 8.346242], [7.147924, 5.644119, 7.602173], [1.783591, 7.284702, 6.759576], [1.786431, 4.851194, 5.862264], [7.150514, 6.43722, 5.33451]]}, "relaxed_by_dft_angstrom": {"symbols": ["Cu", "Cu", "Cu", "Cu", "Cu", "Cu", "Cu", "Cu", "Cu", "Cu", "Cu", "Cu", "Cu", "Cu", "Cu", "Cu", "Cu", "Cu", "Cu", "Cu", "Cu", "Cu", "Cu", "Cu", "Cu", "Cu", "Cu", "Cu", "Cu", "Cu", "Cu", "Cu", "Cu", "Cu", "Cu", "Cu", "Cu", "Cu", "Cu", "Cu", "Cu", "Cu", "Cu", "Cu", "Cu", "Cu", "Cu", "Cu", "Pd", "Cu", "Cu", "Cu", "Cu", "Cu", "Cu", "Cu", "Cu", "Cu", "Cu", "Cu", "Cu", "Cu", "Cu", "Cu", "Cu", "Cu", "Cu", "Cu", "Cu", "Cu", "Cu", "Cu", "Cu", "Cu", "Cu", "Cu", "Cu", "Cu", "Cu", "Cu", "Cu", "Cu", "Cu", "Cu", "Cu", "Cu", "Cu", "Cu"], "cell": [[7.1536, 0.0, 0.0], [0.0, 7.997968, 0.0], [1.758593, 0.866447, 18.300013]], "positions": [[3.565816, 0.931329, 14.121528], [5.34708, 2.50555, 15.258576], [3.57137, 4.103872, 15.79063], [3.574352, 1.636357, 16.678594], [5.34489, 3.301553, 17.541409], [7.162417, -0.019661, 0.034106], [1.834283, 1.5842, 0.816652], [3.583809, 3.249735, 1.655239], [3.582831, 0.799479, 2.521326], [1.802273, 2.391759, 3.081791], [1.784432, 7.972166, 4.200717], [5.356203, 2.478037, 12.995559], [3.567297, 4.066608, 12.455189], [3.574145, 1.632035, 11.566187], [5.357429, 3.274701, 10.727366], [1.781695, 0.857175, 9.984773], [3.57212, 2.460348, 9.163833], [5.359315, 4.062854, 8.345699], [1.783835, 1.645174, 7.607059], [3.573248, 3.284671, 6.758954], [3.573785, 0.851613, 5.872793], [1.783297, 2.438017, 5.341459], [5.351665, 4.943822, 14.127872], [7.132004, 6.515389, 15.260398], [5.347094, 8.088421, 15.817854], [5.346023, 5.655552, 16.694047], [7.127442, 7.298154, 17.547657], [1.830667, 4.041939, 0.043854], [3.585283, 5.610216, 0.802283], [5.370276, 7.234375, 1.645392], [5.366991, 4.811835, 2.534881], [3.582873, 6.397037, 3.07986], [3.578036, 3.971714, 4.208409], [7.144951, 6.475209, 12.996571], [5.355293, 8.062723, 12.452616], [5.356943, 5.633786, 11.570995], [7.146525, 7.270289, 10.726501], [3.570801, 4.856857, 9.982245], [5.359298, 6.459018, 9.163454], [7.148913, 8.060845, 8.347645], [3.572672, 5.645307, 7.603216], [5.36224, 7.284671, 6.75799], [5.361632, 4.850899, 5.874605], [3.57385, 6.441077, 5.338478], [7.137681, 0.930607, 14.121847], [1.770377, 2.487277, 15.213188], [7.123064, 4.103623, 15.790444], [7.117897, 1.636155, 16.678912], [1.768292, 3.305754, 17.552504], [3.585687, 0.011552, 0.013746], [5.336038, 1.584467, 0.816588], [7.160441, 3.263998, 1.69882], [7.159748, 0.811877, 2.503977], [5.36379, 2.391815, 3.081769], [5.371719, 7.972496, 4.20061], [1.778955, 2.472329, 12.966129], [7.144128, 4.066462, 12.455149], [7.139427, 1.631505, 11.566604], [1.781124, 3.276097, 10.715223], [5.35783, 0.854579, 9.981879], [7.145902, 2.459756, 9.164905], [1.783767, 4.063933, 8.342198], [5.360209, 1.644171, 7.606038], [7.149466, 3.285377, 6.762169], [7.151079, 0.84985, 5.878711], [5.364204, 2.438148, 5.341392], [1.774779, 4.941951, 14.128483], [3.5615, 6.515683, 15.26011], [1.770497, 8.097689, 15.824384], [1.769289, 5.703897, 16.688545], [3.562449, 7.298119, 17.547982], [5.340572, 4.041496, 0.043988], [7.161342, 5.587482, 0.796041], [1.797866, 7.23444, 1.645046], [1.798401, 4.811845, 2.5342], [7.160223, 6.39935, 3.069808], [7.154932, 3.972501, 4.211367], [3.566848, 6.475304, 12.996334], [1.779043, 8.061607, 12.450537], [1.779825, 5.631281, 11.570666], [3.568894, 7.270558, 10.725982], [7.145493, 4.855772, 9.981943], [1.782102, 6.457839, 9.163689], [3.570965, 8.060893, 8.345785], [7.148226, 5.644675, 7.602103], [1.783625, 7.284421, 6.75828], [1.786493, 4.851095, 5.873694], [7.15063, 6.437243, 5.333686]]}}, {"cell": "clean Σ9(221) tilt boundary", "dft_version": "0.2.0", "k_mesh": [4, 4, 2], "energy_eV": -636592.3994712739, "stress_GPa": [[0.9708, -0.0, -0.0], [-0.0, -0.3315, -0.0619], [-0.0, -0.0619, -0.0917]], "total_site_moment_bohr_magnetons": 0.0, "start_made_by": "relaxation in the learned potential PET-OMat", "start_angstrom": {"symbols": ["Cu", "Cu", "Cu", "Cu", "Cu", "Cu", "Cu", "Cu", "Cu", "Cu", "Cu", "Cu", "Cu", "Cu", "Cu", "Cu", "Cu", "Cu", "Cu", "Cu", "Cu", "Cu", "Cu", "Cu", "Cu", "Cu", "Cu", "Cu", "Cu", "Cu", "Cu", "Cu", "Cu", "Cu", "Cu", "Cu", "Cu", "Cu", "Cu", "Cu", "Cu", "Cu", "Cu", "Cu", "Cu", "Cu", "Cu", "Cu", "Cu", "Cu", "Cu", "Cu", "Cu", "Cu", "Cu", "Cu", "Cu", "Cu", "Cu", "Cu", "Cu", "Cu", "Cu", "Cu", "Cu", "Cu", "Cu", "Cu", "Cu", "Cu", "Cu", "Cu", "Cu", "Cu", "Cu", "Cu", "Cu", "Cu", "Cu", "Cu", "Cu", "Cu", "Cu", "Cu", "Cu", "Cu", "Cu", "Cu", "Cu", "Cu", "Cu", "Cu", "Cu", "Cu", "Cu", "Cu"], "cell": [[7.587539, -0.0, -0.0], [-0.0, 7.587539, -0.0], [-0.0, 2.402721, 19.598203]], "positions": [[5.68812, 9.375625, 15.15162], [6.95271, 3.921961, 15.783178], [5.68812, 6.052104, 16.300645], [6.95271, 8.132839, 16.919518], [5.68812, 2.650113, 17.546011], [6.95271, 4.77967, 18.116128], [5.68812, 6.873918, 18.711357], [6.95271, 8.972831, 19.317715], [0.629761, 1.107482, 0.306869], [1.894351, 3.206395, 0.913228], [0.629761, 5.300643, 1.508456], [1.894351, 7.430201, 2.078573], [0.629761, 1.947474, 2.705067], [1.894351, 4.02821, 3.323939], [0.629761, 6.158352, 3.841406], [1.894351, 0.704688, 4.472964], [6.95271, 7.332763, 14.467547], [6.95271, 3.095107, 13.490438], [5.68812, 5.159107, 13.942937], [0.629761, 6.926762, 12.363475], [6.95271, 8.973816, 11.868933], [0.629761, 3.618457, 11.425226], [6.95271, 5.651525, 10.679329], [0.629761, 7.741264, 10.023437], [6.95271, 2.33905, 9.601147], [0.629761, 4.428788, 8.945255], [6.95271, 6.461857, 8.199358], [0.629761, 1.106497, 7.755652], [6.95271, 3.153552, 7.26111], [1.894351, 4.921206, 5.681647], [0.629761, 6.985206, 6.134146], [0.629761, 2.74755, 5.157038], [0.629761, 9.375625, 15.15162], [1.894351, 3.921961, 15.783178], [0.629761, 6.052104, 16.300645], [1.894351, 8.132839, 16.919518], [0.629761, 2.650113, 17.546011], [1.894351, 4.77967, 18.116128], [0.629761, 6.873918, 18.711357], [1.894351, 8.972831, 19.317715], [3.15894, 1.107482, 0.306869], [4.42353, 3.206395, 0.913228], [3.15894, 5.300643, 1.508456], [4.42353, 7.430201, 2.078573], [3.15894, 1.947474, 2.705067], [4.42353, 4.02821, 3.323939], [3.15894, 6.158352, 3.841406], [4.42353, 0.704688, 4.472964], [1.894351, 7.332763, 14.467547], [1.894351, 3.095107, 13.490438], [0.629761, 5.159107, 13.942937], [3.15894, 6.926762, 12.363475], [1.894351, 8.973816, 11.868933], [3.15894, 3.618457, 11.425226], [1.894351, 5.651525, 10.679329], [3.15894, 7.741264, 10.023437], [1.894351, 2.33905, 9.601147], [3.15894, 4.428788, 8.945255], [1.894351, 6.461857, 8.199358], [3.15894, 1.106497, 7.755652], [1.894351, 3.153552, 7.26111], [4.42353, 4.921206, 5.681647], [3.15894, 6.985206, 6.134146], [3.15894, 2.74755, 5.157038], [3.15894, 9.375625, 15.15162], [4.42353, 3.921961, 15.783178], [3.15894, 6.052104, 16.300645], [4.42353, 8.132839, 16.919518], [3.15894, 2.650113, 17.546011], [4.42353, 4.77967, 18.116128], [3.15894, 6.873918, 18.711357], [4.42353, 8.972831, 19.317715], [5.68812, 1.107482, 0.306869], [6.95271, 3.206395, 0.913228], [5.68812, 5.300643, 1.508456], [6.95271, 7.430201, 2.078573], [5.68812, 1.947474, 2.705067], [6.95271, 4.02821, 3.323939], [5.68812, 6.158352, 3.841406], [6.95271, 0.704688, 4.472964], [4.42353, 7.332763, 14.467547], [4.42353, 3.095107, 13.490438], [3.15894, 5.159107, 13.942937], [5.68812, 6.926762, 12.363475], [4.42353, 8.973816, 11.868933], [5.68812, 3.618457, 11.425226], [4.42353, 5.651525, 10.679329], [5.68812, 7.741264, 10.023437], [4.42353, 2.33905, 9.601147], [5.68812, 4.428788, 8.945255], [4.42353, 6.461857, 8.199358], [5.68812, 1.106497, 7.755652], [4.42353, 3.153552, 7.26111], [6.95271, 4.921206, 5.681647], [5.68812, 6.985206, 6.134146], [5.68812, 2.74755, 5.157038]]}, "relaxed_by_dft_angstrom": {"symbols": ["Cu", "Cu", "Cu", "Cu", "Cu", "Cu", "Cu", "Cu", "Cu", "Cu", "Cu", "Cu", "Cu", "Cu", "Cu", "Cu", "Cu", "Cu", "Cu", "Cu", "Cu", "Cu", "Cu", "Cu", "Cu", "Cu", "Cu", "Cu", "Cu", "Cu", "Cu", "Cu", "Cu", "Cu", "Cu", "Cu", "Cu", "Cu", "Cu", "Cu", "Cu", "Cu", "Cu", "Cu", "Cu", "Cu", "Cu", "Cu", "Cu", "Cu", "Cu", "Cu", "Cu", "Cu", "Cu", "Cu", "Cu", "Cu", "Cu", "Cu", "Cu", "Cu", "Cu", "Cu", "Cu", "Cu", "Cu", "Cu", "Cu", "Cu", "Cu", "Cu", "Cu", "Cu", "Cu", "Cu", "Cu", "Cu", "Cu", "Cu", "Cu", "Cu", "Cu", "Cu", "Cu", "Cu", "Cu", "Cu", "Cu", "Cu", "Cu", "Cu", "Cu", "Cu", "Cu", "Cu"], "cell": [[7.587539, 0.0, 0.0], [0.0, 7.587539, 0.0], [0.0, 2.402721, 19.598203]], "positions": [[5.68812, 9.375625, 15.15162], [6.95271, 3.921961, 15.783178], [5.68812, 6.052104, 16.300645], [6.95271, 8.132839, 16.919518], [5.68812, 2.650113, 17.546011], [6.95271, 4.77967, 18.116128], [5.68812, 6.873918, 18.711357], [6.95271, 8.972831, 19.317715], [0.629761, 1.107482, 0.306869], [1.894351, 3.206395, 0.913228], [0.629761, 5.300643, 1.508456], [1.894351, 7.430201, 2.078573], [0.629761, 1.947474, 2.705067], [1.894351, 4.02821, 3.323939], [0.629761, 6.158352, 3.841406], [1.894351, 0.704688, 4.472964], [6.95271, 7.332763, 14.467547], [6.95271, 3.095107, 13.490438], [5.68812, 5.159107, 13.942937], [0.629761, 6.926762, 12.363475], [6.95271, 8.973816, 11.868933], [0.629761, 3.618457, 11.425226], [6.95271, 5.651525, 10.679329], [0.629761, 7.741264, 10.023437], [6.95271, 2.33905, 9.601147], [0.629761, 4.428788, 8.945255], [6.95271, 6.461857, 8.199358], [0.629761, 1.106497, 7.755652], [6.95271, 3.153552, 7.26111], [1.894351, 4.921206, 5.681647], [0.629761, 6.985206, 6.134146], [0.629761, 2.74755, 5.157038], [0.629761, 9.375625, 15.15162], [1.894351, 3.921961, 15.783178], [0.629761, 6.052104, 16.300645], [1.894351, 8.132839, 16.919518], [0.629761, 2.650113, 17.546011], [1.894351, 4.77967, 18.116128], [0.629761, 6.873918, 18.711357], [1.894351, 8.972831, 19.317715], [3.15894, 1.107482, 0.306869], [4.42353, 3.206395, 0.913228], [3.15894, 5.300643, 1.508456], [4.42353, 7.430201, 2.078573], [3.15894, 1.947474, 2.705067], [4.42353, 4.02821, 3.323939], [3.15894, 6.158352, 3.841406], [4.42353, 0.704688, 4.472964], [1.894351, 7.332763, 14.467547], [1.894351, 3.095107, 13.490438], [0.629761, 5.159107, 13.942937], [3.15894, 6.926762, 12.363475], [1.894351, 8.973816, 11.868933], [3.15894, 3.618457, 11.425226], [1.894351, 5.651525, 10.679329], [3.15894, 7.741264, 10.023437], [1.894351, 2.33905, 9.601147], [3.15894, 4.428788, 8.945255], [1.894351, 6.461857, 8.199358], [3.15894, 1.106497, 7.755652], [1.894351, 3.153552, 7.26111], [4.42353, 4.921206, 5.681647], [3.15894, 6.985206, 6.134146], [3.15894, 2.74755, 5.157038], [3.15894, 9.375625, 15.15162], [4.42353, 3.921961, 15.783178], [3.15894, 6.052104, 16.300645], [4.42353, 8.132839, 16.919518], [3.15894, 2.650113, 17.546011], [4.42353, 4.77967, 18.116128], [3.15894, 6.873918, 18.711357], [4.42353, 8.972831, 19.317715], [5.68812, 1.107482, 0.306869], [6.95271, 3.206395, 0.913228], [5.68812, 5.300643, 1.508456], [6.95271, 7.430201, 2.078573], [5.68812, 1.947474, 2.705067], [6.95271, 4.02821, 3.323939], [5.68812, 6.158352, 3.841406], [6.95271, 0.704688, 4.472964], [4.42353, 7.332763, 14.467547], [4.42353, 3.095107, 13.490438], [3.15894, 5.159107, 13.942937], [5.68812, 6.926762, 12.363475], [4.42353, 8.973816, 11.868933], [5.68812, 3.618457, 11.425226], [4.42353, 5.651525, 10.679329], [5.68812, 7.741264, 10.023437], [4.42353, 2.33905, 9.601147], [5.68812, 4.428788, 8.945255], [4.42353, 6.461857, 8.199358], [5.68812, 1.106497, 7.755652], [4.42353, 3.153552, 7.26111], [6.95271, 4.921206, 5.681647], [5.68812, 6.985206, 6.134146], [5.68812, 2.74755, 5.157038]]}}, {"cell": "Σ9(221) tilt boundary with one Pd", "site": "in place of one Cu, 0.1 Å from site 6, with like sites only 2.53 Å apart, 12 neighbours at 2.53–2.86 Å and the next at 3.32", "energy_from_the_grain_eV": -0.093, "k_mesh": [4, 4, 2], "energy_eV": -636947.3365600851, "stress_GPa": [[0.3688, -0.0, -0.0], [-0.0, -0.535, 0.1468], [-0.0, 0.1468, -0.7042]], "total_site_moment_bohr_magnetons": 0.0, "start_made_by": "relaxation in the learned potential PET-OMat", "start_angstrom": {"symbols": ["Cu", "Cu", "Cu", "Cu", "Cu", "Cu", "Cu", "Cu", "Cu", "Cu", "Cu", "Cu", "Cu", "Cu", "Cu", "Cu", "Cu", "Cu", "Cu", "Cu", "Cu", "Cu", "Cu", "Cu", "Cu", "Cu", "Cu", "Cu", "Cu", "Cu", "Cu", "Cu", "Cu", "Cu", "Cu", "Cu", "Cu", "Cu", "Cu", "Cu", "Cu", "Cu", "Cu", "Cu", "Cu", "Cu", "Cu", "Cu", "Cu", "Cu", "Cu", "Cu", "Cu", "Cu", "Cu", "Cu", "Cu", "Cu", "Cu", "Cu", "Cu", "Cu", "Cu", "Cu", "Cu", "Cu", "Cu", "Cu", "Cu", "Cu", "Cu", "Cu", "Cu", "Cu", "Cu", "Cu", "Cu", "Cu", "Cu", "Cu", "Cu", "Cu", "Cu", "Cu", "Cu", "Pd", "Cu", "Cu", "Cu", "Cu", "Cu", "Cu", "Cu", "Cu", "Cu", "Cu"], "cell": [[7.587539, 0.0, 0.0], [0.0, 7.587539, 0.0], [0.0, 2.402721, 19.598203]], "positions": [[5.689064, 9.351194, 15.191994], [6.956102, 3.910038, 15.805506], [5.689064, 6.040542, 16.304794], [6.953813, 8.113469, 16.9425], [5.689064, 2.640209, 17.565084], [6.953528, 4.77402, 18.127573], [5.689064, 6.864216, 18.725458], [6.953974, 8.965506, 19.330961], [0.63094, 1.104765, 0.315415], [1.895295, 3.202694, 0.92136], [0.63022, 5.297328, 1.517894], [1.895295, 7.430431, 2.08485], [0.630522, 1.950215, 2.708868], [1.895295, 4.030884, 3.328676], [0.630303, 6.163036, 3.843928], [1.895295, 0.713169, 4.470739], [6.951844, 7.318473, 14.469277], [6.97904, 3.038473, 13.543753], [5.689064, 5.126114, 13.955275], [0.635195, 6.926156, 12.366013], [6.957973, 8.962417, 11.866022], [0.66101, 3.652753, 11.45148], [6.977643, 5.725374, 10.622256], [0.63839, 7.781096, 10.015008], [6.958475, 2.366982, 9.591924], [0.630086, 4.451591, 8.932005], [6.956359, 6.499876, 8.186486], [0.632509, 1.129895, 7.747115], [6.956971, 3.167888, 7.253632], [1.895295, 4.933881, 5.678357], [0.633889, 7.001345, 6.12984], [0.632243, 2.753646, 5.158465], [0.636761, 9.348554, 15.193234], [1.895295, 3.912735, 15.79613], [0.629316, 6.040924, 16.304755], [1.895295, 8.110921, 16.945556], [0.632489, 2.639857, 17.564721], [1.895295, 4.774028, 18.123593], [0.630127, 6.863064, 18.726297], [1.895295, 8.964483, 19.332665], [3.15965, 1.104765, 0.315415], [4.424759, 3.202883, 0.922866], [3.16037, 5.297328, 1.517894], [4.424448, 7.430716, 2.084396], [3.160068, 1.950215, 2.708868], [4.424445, 4.030393, 3.331609], [3.160287, 6.163036, 3.843928], [4.424254, 0.712466, 4.472201], [1.895295, 7.313564, 14.475317], [1.895295, 3.064294, 13.52131], [0.627919, 5.141689, 13.939663], [3.155395, 6.926156, 12.366013], [1.895295, 8.983038, 11.864707], [3.129579, 3.652753, 11.45148], [1.895295, 5.680877, 10.658216], [3.152199, 7.781096, 10.015008], [1.895295, 2.373775, 9.603782], [3.160503, 4.451591, 8.932005], [1.895295, 6.485551, 8.194086], [3.15808, 1.129895, 7.747115], [1.895295, 3.173914, 7.25893], [4.423739, 4.935572, 5.683409], [3.156701, 7.001345, 6.12984], [3.158346, 2.753646, 5.158465], [3.153828, 9.348554, 15.193234], [4.422027, 3.910038, 15.805506], [3.161273, 6.040924, 16.304755], [4.424315, 8.113469, 16.9425], [3.1581, 2.639857, 17.564721], [4.424601, 4.77402, 18.127573], [3.160462, 6.863064, 18.726297], [4.424154, 8.965506, 19.330961], [5.689064, 1.104514, 0.316406], [6.953369, 3.202883, 0.922866], [5.689064, 5.29746, 1.517274], [6.95368, 7.430716, 2.084396], [5.689064, 1.950161, 2.7101], [6.953683, 4.030393, 3.331609], [5.689064, 6.162086, 3.842641], [6.953874, 0.712466, 4.472201], [4.426284, 7.318473, 14.469277], [4.399089, 3.038473, 13.543753], [3.16267, 5.141689, 13.939663], [5.689064, 6.899694, 12.359238], [4.420155, 8.962417, 11.866022], [5.689064, 3.705686, 11.4702], [4.400485, 5.725374, 10.622256], [5.689064, 7.784883, 10.012996], [4.419653, 2.366982, 9.591924], [5.689064, 4.470969, 8.896606], [4.421769, 6.499876, 8.186486], [5.689064, 1.130639, 7.737371], [4.421158, 3.167888, 7.253632], [6.954389, 4.935572, 5.683409], [5.689064, 6.997678, 6.127141], [5.689064, 2.753882, 5.159828]]}, "relaxed_by_dft_angstrom": {"symbols": ["Cu", "Cu", "Cu", "Cu", "Cu", "Cu", "Cu", "Cu", "Cu", "Cu", "Cu", "Cu", "Cu", "Cu", "Cu", "Cu", "Cu", "Cu", "Cu", "Cu", "Cu", "Cu", "Cu", "Cu", "Cu", "Cu", "Cu", "Cu", "Cu", "Cu", "Cu", "Cu", "Cu", "Cu", "Cu", "Cu", "Cu", "Cu", "Cu", "Cu", "Cu", "Cu", "Cu", "Cu", "Cu", "Cu", "Cu", "Cu", "Cu", "Cu", "Cu", "Cu", "Cu", "Cu", "Cu", "Cu", "Cu", "Cu", "Cu", "Cu", "Cu", "Cu", "Cu", "Cu", "Cu", "Cu", "Cu", "Cu", "Cu", "Cu", "Cu", "Cu", "Cu", "Cu", "Cu", "Cu", "Cu", "Cu", "Cu", "Cu", "Cu", "Cu", "Cu", "Cu", "Cu", "Pd", "Cu", "Cu", "Cu", "Cu", "Cu", "Cu", "Cu", "Cu", "Cu", "Cu"], "cell": [[7.587539, 0.0, 0.0], [0.0, 7.587539, 0.0], [0.0, 2.402721, 19.598203]], "positions": [[5.689064, 9.351194, 15.191994], [6.956102, 3.910038, 15.805506], [5.689064, 6.040542, 16.304794], [6.953813, 8.113469, 16.9425], [5.689064, 2.640209, 17.565084], [6.953528, 4.77402, 18.127573], [5.689064, 6.864216, 18.725458], [6.953974, 8.965506, 19.330961], [0.63094, 1.104765, 0.315415], [1.895295, 3.202694, 0.92136], [0.63022, 5.297328, 1.517894], [1.895295, 7.430431, 2.08485], [0.630522, 1.950215, 2.708868], [1.895295, 4.030884, 3.328676], [0.630303, 6.163036, 3.843928], [1.895295, 0.713169, 4.470739], [6.951844, 7.318473, 14.469277], [6.97904, 3.038473, 13.543753], [5.689064, 5.126114, 13.955275], [0.635195, 6.926156, 12.366013], [6.957973, 8.962417, 11.866022], [0.66101, 3.652753, 11.45148], [6.977643, 5.725374, 10.622256], [0.63839, 7.781096, 10.015008], [6.958475, 2.366982, 9.591924], [0.630086, 4.451591, 8.932005], [6.956359, 6.499876, 8.186486], [0.632509, 1.129895, 7.747115], [6.956971, 3.167888, 7.253632], [1.895295, 4.933881, 5.678357], [0.633889, 7.001345, 6.12984], [0.632243, 2.753646, 5.158465], [0.636761, 9.348554, 15.193234], [1.895295, 3.912735, 15.79613], [0.629316, 6.040924, 16.304755], [1.895295, 8.110921, 16.945556], [0.632489, 2.639857, 17.564721], [1.895295, 4.774028, 18.123593], [0.630127, 6.863064, 18.726297], [1.895295, 8.964483, 19.332665], [3.15965, 1.104765, 0.315415], [4.424759, 3.202883, 0.922866], [3.16037, 5.297328, 1.517894], [4.424448, 7.430716, 2.084396], [3.160068, 1.950215, 2.708868], [4.424445, 4.030393, 3.331609], [3.160287, 6.163036, 3.843928], [4.424254, 0.712466, 4.472201], [1.895295, 7.313564, 14.475317], [1.895295, 3.064294, 13.52131], [0.627919, 5.141689, 13.939663], [3.155395, 6.926156, 12.366013], [1.895295, 8.983038, 11.864707], [3.129579, 3.652753, 11.45148], [1.895295, 5.680877, 10.658216], [3.152199, 7.781096, 10.015008], [1.895295, 2.373775, 9.603782], [3.160503, 4.451591, 8.932005], [1.895295, 6.485551, 8.194086], [3.15808, 1.129895, 7.747115], [1.895295, 3.173914, 7.25893], [4.423739, 4.935572, 5.683409], [3.156701, 7.001345, 6.12984], [3.158346, 2.753646, 5.158465], [3.153828, 9.348554, 15.193234], [4.422027, 3.910038, 15.805506], [3.161273, 6.040924, 16.304755], [4.424315, 8.113469, 16.9425], [3.1581, 2.639857, 17.564721], [4.424601, 4.77402, 18.127573], [3.160462, 6.863064, 18.726297], [4.424154, 8.965506, 19.330961], [5.689064, 1.104514, 0.316406], [6.953369, 3.202883, 0.922866], [5.689064, 5.29746, 1.517274], [6.95368, 7.430716, 2.084396], [5.689064, 1.950161, 2.7101], [6.953683, 4.030393, 3.331609], [5.689064, 6.162086, 3.842641], [6.953874, 0.712466, 4.472201], [4.426284, 7.318473, 14.469277], [4.399089, 3.038473, 13.543753], [3.16267, 5.141689, 13.939663], [5.689064, 6.899694, 12.359238], [4.420155, 8.962417, 11.866022], [5.689064, 3.705686, 11.4702], [4.400485, 5.725374, 10.622256], [5.689064, 7.784883, 10.012996], [4.419653, 2.366982, 9.591924], [5.689064, 4.470969, 8.896606], [4.421769, 6.499876, 8.186486], [5.689064, 1.130639, 7.737371], [4.421158, 3.167888, 7.253632], [6.954389, 4.935572, 5.683409], [5.689064, 6.997678, 6.127141], [5.689064, 2.753882, 5.159828]]}}, {"cell": "Σ9(221) tilt boundary with one Pd", "site": "in place of one Cu, 0.2 Å from site 3, with like sites only 2.53 Å apart, 11 neighbours at 2.42–2.90 Å and the next at 3.39", "energy_from_the_grain_eV": -0.066, "k_mesh": [4, 4, 2], "energy_eV": -636947.313021659, "stress_GPa": [[0.4637, -0.0, -0.0], [-0.0, -0.854, -0.1902], [-0.0, -0.1902, -0.5496]], "total_site_moment_bohr_magnetons": 0.0, "start_made_by": "relaxation in the learned potential PET-OMat", "start_angstrom": {"symbols": ["Cu", "Cu", "Cu", "Cu", "Cu", "Cu", "Cu", "Cu", "Cu", "Cu", "Cu", "Cu", "Cu", "Cu", "Cu", "Cu", "Cu", "Cu", "Cu", "Cu", "Cu", "Cu", "Cu", "Cu", "Cu", "Cu", "Cu", "Cu", "Cu", "Cu", "Cu", "Cu", "Cu", "Cu", "Cu", "Cu", "Cu", "Cu", "Cu", "Cu", "Cu", "Cu", "Cu", "Cu", "Cu", "Cu", "Cu", "Cu", "Cu", "Cu", "Cu", "Cu", "Cu", "Cu", "Cu", "Cu", "Cu", "Cu", "Cu", "Cu", "Cu", "Cu", "Cu", "Cu", "Cu", "Cu", "Cu", "Cu", "Cu", "Cu", "Cu", "Cu", "Cu", "Cu", "Cu", "Cu", "Cu", "Cu", "Cu", "Cu", "Cu", "Cu", "Cu", "Cu", "Pd", "Cu", "Cu", "Cu", "Cu", "Cu", "Cu", "Cu", "Cu", "Cu", "Cu", "Cu"], "cell": [[7.587539, 0.0, 0.0], [0.0, 7.587539, 0.0], [0.0, 2.402721, 19.598203]], "positions": [[5.681382, 9.404348, 15.143788], [6.955456, 3.931174, 15.806555], [5.69041, 6.092863, 16.330758], [6.954216, 8.16528, 16.915856], [5.689679, 2.669074, 17.562069], [6.954026, 4.803204, 18.127765], [5.689749, 6.904041, 18.721176], [6.954356, 8.993125, 19.326892], [0.630705, 1.127611, 0.316644], [1.894846, 3.228979, 0.915976], [0.630705, 5.319347, 1.512524], [1.894761, 7.444952, 2.088289], [0.630705, 1.965777, 2.704011], [1.894848, 4.048942, 3.325652], [0.630705, 6.166397, 3.850621], [1.8952, 0.71937, 4.472503], [6.958084, 7.370647, 14.444275], [6.947789, 3.11687, 13.482544], [5.707988, 5.191852, 14.038494], [0.630705, 6.843806, 12.339154], [6.989213, 8.92836, 11.904819], [0.630705, 3.596266, 11.41635], [6.96113, 5.610489, 10.615962], [0.630705, 7.715878, 10.02624], [6.951703, 2.317486, 9.620057], [0.630705, 4.386926, 8.893496], [6.953237, 6.440151, 8.183776], [0.630705, 1.082442, 7.781626], [6.951406, 3.101063, 7.238644], [1.895453, 4.925869, 5.708676], [0.630705, 6.998412, 6.128541], [0.630705, 2.765694, 5.137211], [0.630705, 9.406438, 15.149538], [1.893492, 3.931174, 15.806555], [0.630705, 6.081617, 16.306724], [1.894733, 8.16528, 16.915856], [0.630705, 2.669949, 17.561997], [1.894923, 4.803204, 18.127765], [0.630705, 6.900744, 18.710671], [1.894593, 8.993125, 19.326892], [3.158744, 1.126463, 0.319175], [4.424474, 3.230578, 0.922892], [3.159566, 5.321183, 1.516222], [4.424474, 7.445749, 2.089767], [3.159337, 1.965885, 2.704752], [4.424474, 4.049767, 3.328177], [3.159666, 6.167577, 3.852382], [4.424474, 0.719833, 4.472414], [1.890865, 7.370647, 14.444275], [1.90116, 3.11687, 13.482544], [0.630705, 5.164785, 13.986382], [3.130224, 6.802374, 12.342201], [1.859735, 8.92836, 11.904819], [3.153041, 3.62815, 11.418807], [1.887819, 5.610489, 10.615962], [3.152559, 7.71383, 10.031535], [1.897246, 2.317486, 9.620057], [3.160808, 4.38995, 8.899401], [1.895712, 6.440151, 8.183776], [3.15868, 1.079707, 7.783955], [1.897543, 3.101063, 7.238644], [4.424474, 4.925174, 5.711559], [3.160679, 6.999132, 6.129561], [3.160281, 2.766382, 5.135516], [3.167567, 9.404348, 15.143788], [4.424474, 3.952761, 15.838882], [3.158539, 6.092863, 16.330758], [4.424474, 8.165544, 16.920209], [3.15927, 2.669074, 17.562069], [4.424474, 4.807063, 18.145486], [3.1592, 6.904041, 18.721176], [4.424474, 8.994964, 19.329109], [5.690205, 1.126463, 0.319175], [6.954103, 3.228979, 0.915976], [5.689382, 5.321183, 1.516222], [6.954188, 7.444952, 2.088289], [5.689612, 1.965885, 2.704752], [6.9541, 4.048942, 3.325652], [5.689283, 6.167577, 3.852382], [6.953748, 0.71937, 4.472503], [4.424474, 7.359232, 14.441009], [4.424474, 3.225146, 13.538388], [3.140961, 5.191852, 14.038494], [5.718725, 6.802374, 12.342201], [4.424474, 8.941941, 12.010524], [5.695907, 3.62815, 11.418807], [4.424474, 5.624604, 10.618821], [5.696389, 7.71383, 10.031535], [4.424474, 2.317574, 9.617641], [5.68814, 4.38995, 8.899401], [4.424474, 6.440839, 8.18505], [5.690269, 1.079707, 7.783955], [4.424474, 3.098671, 7.241102], [6.953496, 4.925869, 5.708676], [5.68827, 6.999132, 6.129561], [5.688668, 2.766382, 5.135516]]}, "relaxed_by_dft_angstrom": {"symbols": ["Cu", "Cu", "Cu", "Cu", "Cu", "Cu", "Cu", "Cu", "Cu", "Cu", "Cu", "Cu", "Cu", "Cu", "Cu", "Cu", "Cu", "Cu", "Cu", "Cu", "Cu", "Cu", "Cu", "Cu", "Cu", "Cu", "Cu", "Cu", "Cu", "Cu", "Cu", "Cu", "Cu", "Cu", "Cu", "Cu", "Cu", "Cu", "Cu", "Cu", "Cu", "Cu", "Cu", "Cu", "Cu", "Cu", "Cu", "Cu", "Cu", "Cu", "Cu", "Cu", "Cu", "Cu", "Cu", "Cu", "Cu", "Cu", "Cu", "Cu", "Cu", "Cu", "Cu", "Cu", "Cu", "Cu", "Cu", "Cu", "Cu", "Cu", "Cu", "Cu", "Cu", "Cu", "Cu", "Cu", "Cu", "Cu", "Cu", "Cu", "Cu", "Cu", "Cu", "Cu", "Pd", "Cu", "Cu", "Cu", "Cu", "Cu", "Cu", "Cu", "Cu", "Cu", "Cu", "Cu"], "cell": [[7.587539, 0.0, 0.0], [0.0, 7.587539, 0.0], [0.0, 2.402721, 19.598203]], "positions": [[5.681142, 9.407281, 15.139458], [6.955269, 3.93103, 15.803435], [5.690394, 6.092736, 16.331779], [6.954089, 8.169632, 16.914895], [5.689557, 2.670361, 17.556876], [6.954181, 4.804668, 18.128588], [5.689688, 6.905445, 18.71828], [6.953932, 8.99561, 19.326501], [0.630705, 1.126114, 0.313537], [1.894719, 3.227526, 0.916775], [0.630705, 5.320005, 1.507752], [1.89463, 7.445139, 2.089885], [0.630705, 1.962013, 2.703957], [1.894555, 4.051051, 3.320166], [0.630705, 6.168218, 3.851589], [1.895342, 0.71602, 4.475265], [6.958054, 7.368619, 14.455429], [6.94797, 3.122664, 13.477216], [5.709817, 5.195669, 14.044167], [0.630705, 6.85101, 12.345096], [6.990785, 8.933885, 11.895913], [0.630705, 3.588957, 11.403052], [6.961719, 5.610528, 10.621082], [0.630705, 7.716566, 10.030588], [6.952056, 2.314325, 9.61211], [0.630705, 4.38506, 8.897118], [6.953055, 6.441572, 8.196279], [0.630705, 1.077494, 7.785708], [6.950987, 3.098379, 7.236789], [1.895442, 4.920325, 5.697045], [0.630705, 6.988581, 6.134234], [0.630705, 2.770134, 5.128028], [0.630705, 9.411401, 15.147656], [1.893679, 3.93103, 15.803435], [0.630705, 6.081056, 16.307431], [1.89486, 8.169632, 16.914895], [0.630705, 2.671212, 17.558359], [1.894768, 4.804668, 18.128588], [0.630705, 6.901796, 18.708371], [1.895016, 8.99561, 19.326501], [3.159009, 1.124784, 0.316536], [4.424474, 3.229352, 0.923551], [3.159673, 5.321191, 1.512379], [4.424474, 7.445507, 2.091375], [3.159492, 1.962464, 2.704609], [4.424474, 4.051762, 3.322683], [3.159393, 6.169497, 3.85393], [4.424474, 0.716026, 4.475024], [1.890895, 7.368619, 14.455429], [1.900979, 3.122664, 13.477216], [0.630705, 5.168676, 13.991171], [3.125461, 6.805306, 12.348146], [1.858163, 8.933885, 11.895913], [3.153172, 3.624376, 11.407936], [1.887229, 5.610528, 10.621082], [3.152984, 7.714387, 10.04014], [1.896893, 2.314325, 9.61211], [3.161396, 4.387119, 8.906046], [1.895893, 6.441572, 8.196279], [3.15977, 1.074862, 7.791803], [1.897962, 3.098379, 7.236789], [4.424474, 4.919756, 5.698056], [3.161029, 6.990442, 6.136166], [3.160747, 2.77114, 5.126305], [3.167807, 9.407281, 15.139458], [4.424474, 3.953726, 15.836977], [3.158555, 6.092736, 16.331779], [4.424474, 8.169368, 16.918133], [3.159392, 2.670361, 17.556876], [4.424474, 4.808652, 18.146336], [3.15926, 6.905445, 18.71828], [4.424474, 8.996843, 19.327839], [5.68994, 1.124784, 0.316536], [6.95423, 3.227526, 0.916775], [5.689275, 5.321191, 1.512379], [6.954319, 7.445139, 2.089885], [5.689456, 1.962464, 2.704609], [6.954393, 4.051051, 3.320166], [5.689556, 6.169497, 3.85393], [6.953606, 0.71602, 4.475265], [4.424474, 7.354696, 14.449751], [4.424474, 3.237926, 13.538606], [3.139132, 5.195669, 14.044167], [5.723488, 6.805306, 12.348146], [4.424474, 8.94307, 12.021529], [5.695776, 3.624376, 11.407936], [4.424474, 5.626021, 10.625595], [5.695965, 7.714387, 10.04014], [4.424474, 2.312782, 9.616145], [5.687553, 4.387119, 8.906046], [4.424474, 6.442276, 8.199129], [5.689179, 1.074862, 7.791803], [4.424474, 3.096951, 7.240586], [6.953506, 4.920325, 5.697045], [5.687919, 6.990442, 6.136166], [5.688201, 2.77114, 5.126305]]}}, {"cell": "Σ9(221) tilt boundary with one Pd", "site": "in place of one Cu, 0.0 Å from site 11, with like sites only 2.51 Å apart, 12 neighbours at 2.56–2.61 Å and the next at 3.48", "energy_from_the_grain_eV": -0.014, "k_mesh": [4, 4, 2], "energy_eV": -636947.2612485698, "stress_GPa": [[0.3396, -0.0, -0.0], [-0.0, -0.7473, -0.1419], [-0.0, -0.1419, -0.5235]], "total_site_moment_bohr_magnetons": 0.0, "start_made_by": "relaxation in the learned potential PET-OMat", "start_angstrom": {"symbols": ["Cu", "Cu", "Cu", "Cu", "Cu", "Cu", "Cu", "Cu", "Cu", "Cu", "Cu", "Cu", "Cu", "Cu", "Cu", "Cu", "Cu", "Cu", "Cu", "Cu", "Cu", "Cu", "Cu", "Cu", "Cu", "Cu", "Cu", "Cu", "Cu", "Cu", "Cu", "Cu", "Cu", "Cu", "Pd", "Cu", "Cu", "Cu", "Cu", "Cu", "Cu", "Cu", "Cu", "Cu", "Cu", "Cu", "Cu", "Cu", "Cu", "Cu", "Cu", "Cu", "Cu", "Cu", "Cu", "Cu", "Cu", "Cu", "Cu", "Cu", "Cu", "Cu", "Cu", "Cu", "Cu", "Cu", "Cu", "Cu", "Cu", "Cu", "Cu", "Cu", "Cu", "Cu", "Cu", "Cu", "Cu", "Cu", "Cu", "Cu", "Cu", "Cu", "Cu", "Cu", "Cu", "Cu", "Cu", "Cu", "Cu", "Cu", "Cu", "Cu", "Cu", "Cu", "Cu", "Cu"], "cell": [[7.587539, 0.0, 0.0], [0.0, 7.587539, 0.0], [0.0, 2.402721, 19.598203]], "positions": [[5.680371, 9.380762, 15.16627], [6.937011, 3.897001, 15.780249], [5.658465, 6.071202, 16.299742], [6.934392, 8.179419, 16.946158], [5.683102, 2.666858, 17.566997], [6.94071, 4.780551, 18.145288], [5.690584, 6.886116, 18.723438], [6.952558, 8.990077, 19.3388], [0.630705, 1.118955, 0.328198], [1.897264, 3.217598, 0.93206], [0.630705, 5.312048, 1.525335], [1.895648, 7.440359, 2.097833], [0.630705, 1.957892, 2.719084], [1.895493, 4.037865, 3.338186], [0.630705, 6.164254, 3.854013], [1.895271, 0.713362, 4.484928], [6.940055, 7.374511, 14.408533], [6.946717, 3.06734, 13.49304], [5.693696, 5.159071, 13.949804], [0.630705, 6.923736, 12.335309], [6.950178, 8.961068, 11.861772], [0.630705, 3.615779, 11.4365], [6.954382, 5.641457, 10.666781], [0.630705, 7.737626, 10.009911], [6.954626, 2.33723, 9.604329], [0.630705, 4.420855, 8.939541], [6.953162, 6.45465, 8.196541], [0.630705, 1.106097, 7.753981], [6.953198, 3.146429, 7.261279], [1.895834, 4.926348, 5.696855], [0.630705, 6.988257, 6.13827], [0.630705, 2.75499, 5.162206], [0.630705, 9.37413, 15.171704], [1.911937, 3.897001, 15.780249], [0.630705, 6.071008, 16.271553], [1.914557, 8.179419, 16.946158], [0.630705, 2.673392, 17.563804], [1.908239, 4.780551, 18.145288], [0.630705, 6.893435, 18.74836], [1.89639, 8.990077, 19.3388], [3.161957, 1.119051, 0.326898], [4.424474, 3.219146, 0.926157], [3.158652, 5.311042, 1.521376], [4.424474, 7.438277, 2.09361], [3.160984, 1.957187, 2.718598], [4.424474, 4.038646, 3.334406], [3.160149, 6.163704, 3.853335], [4.424474, 0.712025, 4.483459], [1.908893, 7.374511, 14.408533], [1.902231, 3.06734, 13.49304], [0.630705, 5.128808, 13.860371], [3.166552, 6.905224, 12.343565], [1.898771, 8.961068, 11.861772], [3.159528, 3.615609, 11.429799], [1.894567, 5.641457, 10.666781], [3.16192, 7.735558, 10.01939], [1.894323, 2.33723, 9.604329], [3.158943, 4.419856, 8.938902], [1.895787, 6.45465, 8.196541], [3.159909, 1.104151, 7.76198], [1.895751, 3.146429, 7.261279], [4.424474, 4.925709, 5.697713], [3.159793, 6.990902, 6.138144], [3.160582, 2.755188, 5.161649], [3.168578, 9.380762, 15.16627], [4.424474, 3.930768, 15.792384], [3.190484, 6.071202, 16.299742], [4.424474, 8.148398, 16.937078], [3.165847, 2.666858, 17.566997], [4.424474, 4.794693, 18.131404], [3.158365, 6.886116, 18.723438], [4.424474, 8.981767, 19.33512], [5.686991, 1.119051, 0.326898], [6.951685, 3.217598, 0.93206], [5.690297, 5.311042, 1.521376], [6.953301, 7.440359, 2.097833], [5.687964, 1.957187, 2.718598], [6.953455, 4.037865, 3.338186], [5.6888, 6.163704, 3.853335], [6.953678, 0.713362, 4.484928], [4.424474, 7.345686, 14.44865], [4.424474, 3.098171, 13.496579], [3.155253, 5.159071, 13.949804], [5.682397, 6.905224, 12.343565], [4.424474, 8.967581, 11.87917], [5.689421, 3.615609, 11.429799], [4.424474, 5.639488, 10.660991], [5.687028, 7.735558, 10.01939], [4.424474, 2.335611, 9.610512], [5.690006, 4.419856, 8.938902], [4.424474, 6.453625, 8.194823], [5.68904, 1.104151, 7.76198], [4.424474, 3.144739, 7.263599], [6.953115, 4.926348, 5.696855], [5.689155, 6.990902, 6.138144], [5.688367, 2.755188, 5.161649]]}, "relaxed_by_dft_angstrom": {"symbols": ["Cu", "Cu", "Cu", "Cu", "Cu", "Cu", "Cu", "Cu", "Cu", "Cu", "Cu", "Cu", "Cu", "Cu", "Cu", "Cu", "Cu", "Cu", "Cu", "Cu", "Cu", "Cu", "Cu", "Cu", "Cu", "Cu", "Cu", "Cu", "Cu", "Cu", "Cu", "Cu", "Cu", "Cu", "Pd", "Cu", "Cu", "Cu", "Cu", "Cu", "Cu", "Cu", "Cu", "Cu", "Cu", "Cu", "Cu", "Cu", "Cu", "Cu", "Cu", "Cu", "Cu", "Cu", "Cu", "Cu", "Cu", "Cu", "Cu", "Cu", "Cu", "Cu", "Cu", "Cu", "Cu", "Cu", "Cu", "Cu", "Cu", "Cu", "Cu", "Cu", "Cu", "Cu", "Cu", "Cu", "Cu", "Cu", "Cu", "Cu", "Cu", "Cu", "Cu", "Cu", "Cu", "Cu", "Cu", "Cu", "Cu", "Cu", "Cu", "Cu", "Cu", "Cu", "Cu", "Cu"], "cell": [[7.587539, 0.0, 0.0], [0.0, 7.587539, 0.0], [0.0, 2.402721, 19.598203]], "positions": [[5.680371, 9.380762, 15.16627], [6.937011, 3.897001, 15.780249], [5.658465, 6.071202, 16.299742], [6.934392, 8.179419, 16.946158], [5.683102, 2.666858, 17.566997], [6.94071, 4.780551, 18.145288], [5.690584, 6.886116, 18.723438], [6.952558, 8.990077, 19.3388], [0.630705, 1.118955, 0.328198], [1.897264, 3.217598, 0.93206], [0.630705, 5.312048, 1.525335], [1.895648, 7.440359, 2.097833], [0.630705, 1.957892, 2.719084], [1.895493, 4.037865, 3.338186], [0.630705, 6.164254, 3.854013], [1.895271, 0.713362, 4.484928], [6.940055, 7.374511, 14.408533], [6.946717, 3.06734, 13.49304], [5.693696, 5.159071, 13.949804], [0.630705, 6.923736, 12.335309], [6.950178, 8.961068, 11.861772], [0.630705, 3.615779, 11.4365], [6.954382, 5.641457, 10.666781], [0.630705, 7.737626, 10.009911], [6.954626, 2.33723, 9.604329], [0.630705, 4.420855, 8.939541], [6.953162, 6.45465, 8.196541], [0.630705, 1.106097, 7.753981], [6.953198, 3.146429, 7.261279], [1.895834, 4.926348, 5.696855], [0.630705, 6.988257, 6.13827], [0.630705, 2.75499, 5.162206], [0.630705, 9.37413, 15.171704], [1.911937, 3.897001, 15.780249], [0.630705, 6.071008, 16.271553], [1.914557, 8.179419, 16.946158], [0.630705, 2.673392, 17.563804], [1.908239, 4.780551, 18.145288], [0.630705, 6.893435, 18.74836], [1.89639, 8.990077, 19.3388], [3.161957, 1.119051, 0.326898], [4.424474, 3.219146, 0.926157], [3.158652, 5.311042, 1.521376], [4.424474, 7.438277, 2.09361], [3.160984, 1.957187, 2.718598], [4.424474, 4.038646, 3.334406], [3.160149, 6.163704, 3.853335], [4.424474, 0.712025, 4.483459], [1.908893, 7.374511, 14.408533], [1.902231, 3.06734, 13.49304], [0.630705, 5.128808, 13.860371], [3.166552, 6.905224, 12.343565], [1.898771, 8.961068, 11.861772], [3.159528, 3.615609, 11.429799], [1.894567, 5.641457, 10.666781], [3.16192, 7.735558, 10.01939], [1.894323, 2.33723, 9.604329], [3.158943, 4.419856, 8.938902], [1.895787, 6.45465, 8.196541], [3.159909, 1.104151, 7.76198], [1.895751, 3.146429, 7.261279], [4.424474, 4.925709, 5.697713], [3.159793, 6.990902, 6.138144], [3.160582, 2.755188, 5.161649], [3.168578, 9.380762, 15.16627], [4.424474, 3.930768, 15.792384], [3.190484, 6.071202, 16.299742], [4.424474, 8.148398, 16.937078], [3.165847, 2.666858, 17.566997], [4.424474, 4.794693, 18.131404], [3.158365, 6.886116, 18.723438], [4.424474, 8.981767, 19.33512], [5.686991, 1.119051, 0.326898], [6.951685, 3.217598, 0.93206], [5.690297, 5.311042, 1.521376], [6.953301, 7.440359, 2.097833], [5.687964, 1.957187, 2.718598], [6.953455, 4.037865, 3.338186], [5.6888, 6.163704, 3.853335], [6.953678, 0.713362, 4.484928], [4.424474, 7.345686, 14.44865], [4.424474, 3.098171, 13.496579], [3.155253, 5.159071, 13.949804], [5.682397, 6.905224, 12.343565], [4.424474, 8.967581, 11.87917], [5.689421, 3.615609, 11.429799], [4.424474, 5.639488, 10.660991], [5.687028, 7.735558, 10.01939], [4.424474, 2.335611, 9.610512], [5.690006, 4.419856, 8.938902], [4.424474, 6.453625, 8.194823], [5.68904, 1.104151, 7.76198], [4.424474, 3.144739, 7.263599], [6.953115, 4.926348, 5.696855], [5.689155, 6.990902, 6.138144], [5.688367, 2.755188, 5.161649]]}}, {"cell": "clean Σ5(100) twist boundary", "dft_version": "0.2.0", "k_mesh": [4, 4, 2], "energy_eV": -663116.5369925527, "stress_GPa": [[1.9178, -0.0, -0.0], [-0.0, 1.9178, -0.0], [-0.0, -0.0, 0.3681]], "total_site_moment_bohr_magnetons": 0.0, "start_made_by": "relaxation in the learned potential PET-OMat", "start_angstrom": {"symbols": ["Cu", "Cu", "Cu", "Cu", "Cu", "Cu", "Cu", "Cu", "Cu", "Cu", "Cu", "Cu", "Cu", "Cu", "Cu", "Cu", "Cu", "Cu", "Cu", "Cu", "Cu", "Cu", "Cu", "Cu", "Cu", "Cu", "Cu", "Cu", "Cu", "Cu", "Cu", "Cu", "Cu", "Cu", "Cu", "Cu", "Cu", "Cu", "Cu", "Cu", "Cu", "Cu", "Cu", "Cu", "Cu", "Cu", "Cu", "Cu", "Cu", "Cu", "Cu", "Cu", "Cu", "Cu", "Cu", "Cu", "Cu", "Cu", "Cu", "Cu", "Cu", "Cu", "Cu", "Cu", "Cu", "Cu", "Cu", "Cu", "Cu", "Cu", "Cu", "Cu", "Cu", "Cu", "Cu", "Cu", "Cu", "Cu", "Cu", "Cu", "Cu", "Cu", "Cu", "Cu", "Cu", "Cu", "Cu", "Cu", "Cu", "Cu", "Cu", "Cu", "Cu", "Cu", "Cu", "Cu", "Cu", "Cu", "Cu", "Cu"], "cell": [[7.587539, -2.52918, 0.0], [2.52918, 7.587539, 0.0], [0.0, 0.0, 18.470154]], "positions": [[7.261656, 2.404228, 14.941692], [2.287667, 2.34322, 14.941692], [2.275986, 4.945088, 14.718425], [9.851844, 5.017777, 14.941692], [7.407034, -0.10159, 14.941692], [8.618643, 3.662441, 16.676034], [3.520868, 3.698556, 16.676034], [6.051698, 1.131611, 16.676034], [1.011396, 1.151319, 16.74681], [8.616992, 1.171027, 16.676034], [9.851674, 4.936952, 0.010568], [7.326209, -0.10142, 0.010568], [7.342481, 2.404058, 0.010568], [2.287837, 2.424045, 0.010568], [2.275986, 4.945088, 0.010568], [1.011396, 1.151319, 1.74448], [8.616992, 1.171027, 1.815255], [8.618643, 3.662441, 1.815255], [3.520868, 3.698556, 1.815255], [6.051698, 1.131611, 1.815255], [2.287667, 2.34322, 3.549598], [2.275986, 4.945088, 3.772865], [4.793484, 2.488598, 3.549598], [7.407034, -0.10159, 3.549598], [7.261656, 2.404228, 3.549598], [8.144241, 2.110033, 12.784675], [2.581862, 3.225805, 12.784675], [9.557648, 4.135192, 12.784675], [6.524449, 0.192605, 12.784675], [1.011396, 1.151319, 13.007942], [2.275986, 4.945088, 10.979556], [4.32593, 3.430202, 11.050332], [6.320052, 1.936674, 11.050332], [8.348638, 0.365964, 11.050332], [7.81358, 3.930795, 11.050332], [6.58921, 0.144246, 9.245645], [1.011396, 1.151319, 9.245645], [8.07948, 2.158392, 9.245645], [2.533503, 3.161043, 9.245645], [9.606008, 4.199954, 9.245645], [8.348638, 0.365964, 7.440958], [2.755221, 1.401616, 7.440958], [2.275986, 4.945088, 7.511734], [4.32593, 3.430202, 7.440958], [6.320052, 1.936674, 7.440958], [2.581862, 3.225805, 5.706615], [9.557648, 4.135192, 5.706615], [6.524449, 0.192605, 5.706615], [1.011396, 1.151319, 5.483348], [8.144241, 2.110033, 5.706615], [2.203297, -0.124952, 14.941692], [7.346026, 4.872399, 14.941692], [4.805165, -0.113271, 14.718425], [4.793484, 2.488598, 14.941692], [4.877854, 4.956769, 14.941692], [3.560284, 1.133261, 16.676034], [6.050047, -1.359803, 16.676034], [3.522518, 6.18997, 16.676034], [6.069755, 3.680498, 16.74681], [6.087813, 6.229386, 16.676034], [4.793315, 2.407773, 0.010568], [4.797029, 4.956939, 0.010568], [2.284122, -0.125121, 0.010568], [7.346196, 4.953224, 0.010568], [4.805165, -0.113271, 0.010568], [6.069755, 3.680498, 1.74448], [6.087813, 6.229386, 1.815255], [3.560284, 1.133261, 1.815255], [6.050047, -1.359803, 1.815255], [3.522518, 6.18997, 1.815255], [7.346026, 4.872399, 3.549598], [4.805165, -0.113271, 3.772865], [9.851844, 5.017777, 3.549598], [4.877854, 4.956769, 3.549598], [2.203297, -0.124952, 3.549598], [3.085882, -0.419147, 12.784675], [7.640221, 5.754985, 12.784675], [4.499289, 1.606012, 12.784675], [3.995269, 5.250964, 12.784675], [6.069755, 3.680498, 13.007942], [4.805165, -0.113271, 10.979556], [6.85511, -1.628157, 11.050332], [3.790872, 6.995033, 11.050332], [5.819459, 5.424323, 11.050332], [2.755221, 1.401616, 11.050332], [4.060031, 5.202605, 9.245645], [6.069755, 3.680498, 9.245645], [3.021121, -0.370788, 9.245645], [7.591862, 5.690223, 9.245645], [4.547649, 1.670774, 9.245645], [5.819459, 5.424323, 7.440958], [7.81358, 3.930795, 7.440958], [4.805165, -0.113271, 7.511734], [6.85511, -1.628157, 7.440958], [3.790872, 6.995033, 7.440958], [7.640221, 5.754985, 5.706615], [4.499289, 1.606012, 5.706615], [3.995269, 5.250964, 5.706615], [6.069755, 3.680498, 5.483348], [3.085882, -0.419147, 5.706615]]}, "relaxed_by_dft_angstrom": {"symbols": ["Cu", "Cu", "Cu", "Cu", "Cu", "Cu", "Cu", "Cu", "Cu", "Cu", "Cu", "Cu", "Cu", "Cu", "Cu", "Cu", "Cu", "Cu", "Cu", "Cu", "Cu", "Cu", "Cu", "Cu", "Cu", "Cu", "Cu", "Cu", "Cu", "Cu", "Cu", "Cu", "Cu", "Cu", "Cu", "Cu", "Cu", "Cu", "Cu", "Cu", "Cu", "Cu", "Cu", "Cu", "Cu", "Cu", "Cu", "Cu", "Cu", "Cu", "Cu", "Cu", "Cu", "Cu", "Cu", "Cu", "Cu", "Cu", "Cu", "Cu", "Cu", "Cu", "Cu", "Cu", "Cu", "Cu", "Cu", "Cu", "Cu", "Cu", "Cu", "Cu", "Cu", "Cu", "Cu", "Cu", "Cu", "Cu", "Cu", "Cu", "Cu", "Cu", "Cu", "Cu", "Cu", "Cu", "Cu", "Cu", "Cu", "Cu", "Cu", "Cu", "Cu", "Cu", "Cu", "Cu", "Cu", "Cu", "Cu", "Cu"], "cell": [[7.587539, -2.52918, 0.0], [2.52918, 7.587539, 0.0], [0.0, 0.0, 18.470154]], "positions": [[7.261656, 2.404228, 14.941692], [2.287667, 2.34322, 14.941692], [2.275986, 4.945088, 14.718425], [9.851844, 5.017777, 14.941692], [7.407034, -0.10159, 14.941692], [8.618643, 3.662441, 16.676035], [3.520868, 3.698556, 16.676035], [6.051698, 1.131611, 16.676035], [1.011396, 1.151319, 16.74681], [8.616992, 1.171027, 16.676035], [9.851674, 4.936952, 0.010568], [7.326209, -0.10142, 0.010568], [7.342481, 2.404058, 0.010568], [2.287836, 2.424045, 0.010568], [2.275986, 4.945088, 0.010568], [1.011396, 1.151319, 1.744479], [8.616992, 1.171027, 1.815255], [8.618643, 3.662441, 1.815255], [3.520868, 3.698556, 1.815255], [6.051698, 1.131611, 1.815255], [2.287667, 2.34322, 3.549598], [2.275986, 4.945088, 3.772865], [4.793484, 2.488598, 3.549598], [7.407034, -0.10159, 3.549598], [7.261656, 2.404228, 3.549598], [8.144241, 2.110032, 12.784675], [2.581862, 3.225805, 12.784675], [9.557649, 4.135192, 12.784675], [6.524449, 0.192605, 12.784675], [1.011396, 1.151319, 13.007942], [2.275986, 4.945088, 10.979556], [4.32593, 3.430202, 11.050332], [6.320052, 1.936674, 11.050332], [8.348638, 0.365964, 11.050332], [7.81358, 3.930795, 11.050332], [6.58921, 0.144246, 9.245645], [1.011396, 1.151319, 9.245645], [8.07948, 2.158392, 9.245645], [2.533503, 3.161043, 9.245645], [9.606008, 4.199954, 9.245645], [8.348638, 0.365964, 7.440958], [2.755221, 1.401616, 7.440958], [2.275986, 4.945088, 7.511733], [4.32593, 3.430202, 7.440958], [6.320052, 1.936674, 7.440958], [2.581862, 3.225805, 5.706615], [9.557649, 4.135192, 5.706615], [6.524449, 0.192605, 5.706615], [1.011396, 1.151319, 5.483348], [8.144241, 2.110032, 5.706615], [2.203297, -0.124952, 14.941692], [7.346026, 4.872399, 14.941692], [4.805165, -0.113271, 14.718425], [4.793484, 2.488598, 14.941692], [4.877854, 4.956769, 14.941692], [3.560283, 1.133261, 16.676035], [6.050047, -1.359803, 16.676035], [3.522518, 6.18997, 16.676035], [6.069755, 3.680498, 16.74681], [6.087813, 6.229386, 16.676035], [4.793315, 2.407773, 0.010568], [4.797029, 4.956939, 0.010568], [2.284122, -0.125122, 0.010568], [7.346196, 4.953224, 0.010568], [4.805165, -0.113271, 0.010568], [6.069755, 3.680498, 1.744479], [6.087813, 6.229386, 1.815255], [3.560283, 1.133261, 1.815255], [6.050047, -1.359803, 1.815255], [3.522518, 6.18997, 1.815255], [7.346026, 4.872399, 3.549598], [4.805165, -0.113271, 3.772865], [9.851844, 5.017777, 3.549598], [4.877854, 4.956769, 3.549598], [2.203297, -0.124952, 3.549598], [3.085882, -0.419147, 12.784675], [7.640221, 5.754985, 12.784675], [4.499289, 1.606012, 12.784675], [3.995269, 5.250964, 12.784675], [6.069755, 3.680498, 13.007942], [4.805165, -0.113271, 10.979556], [6.85511, -1.628158, 11.050332], [3.790872, 6.995033, 11.050332], [5.819459, 5.424323, 11.050332], [2.755221, 1.401616, 11.050332], [4.060031, 5.202605, 9.245645], [6.069755, 3.680498, 9.245645], [3.02112, -0.370788, 9.245645], [7.591862, 5.690223, 9.245645], [4.547648, 1.670774, 9.245645], [5.819459, 5.424323, 7.440958], [7.81358, 3.930795, 7.440958], [4.805165, -0.113271, 7.511733], [6.85511, -1.628158, 7.440958], [3.790872, 6.995033, 7.440958], [7.640221, 5.754985, 5.706615], [4.499289, 1.606012, 5.706615], [3.995269, 5.250964, 5.706615], [6.069755, 3.680498, 5.483348], [3.085882, -0.419147, 5.706615]]}}, {"cell": "Σ5(100) twist boundary with one Pd", "site": "in place of one Cu, with the grains slid, 12 neighbours at 2.63–2.67 Å and the next at 3.51", "energy_from_the_grain_eV": -0.344, "k_mesh": [4, 4, 2], "energy_eV": -663471.730014923, "stress_GPa": [[1.5559, 0.0, -0.0], [0.0, 1.5559, -0.0], [-0.0, -0.0, 0.0427]], "total_site_moment_bohr_magnetons": 0.0, "start_made_by": "relaxation in the learned potential PET-OMat", "start_angstrom": {"symbols": ["Cu", "Cu", "Cu", "Cu", "Cu", "Cu", "Cu", "Cu", "Cu", "Cu", "Cu", "Cu", "Cu", "Cu", "Cu", "Cu", "Cu", "Cu", "Cu", "Cu", "Cu", "Cu", "Cu", "Cu", "Cu", "Cu", "Cu", "Cu", "Cu", "Cu", "Cu", "Cu", "Cu", "Cu", "Cu", "Cu", "Cu", "Cu", "Cu", "Cu", "Cu", "Cu", "Cu", "Cu", "Cu", "Cu", "Cu", "Cu", "Cu", "Cu", "Cu", "Cu", "Cu", "Pd", "Cu", "Cu", "Cu", "Cu", "Cu", "Cu", "Cu", "Cu", "Cu", "Cu", "Cu", "Cu", "Cu", "Cu", "Cu", "Cu", "Cu", "Cu", "Cu", "Cu", "Cu", "Cu", "Cu", "Cu", "Cu", "Cu", "Cu", "Cu", "Cu", "Cu", "Cu", "Cu", "Cu", "Cu", "Cu", "Cu", "Cu", "Cu", "Cu", "Cu", "Cu", "Cu", "Cu", "Cu", "Cu", "Cu"], "cell": [[7.587539, -2.52918, 0.0], [2.52918, 7.587539, 0.0], [0.0, 0.0, 18.470154]], "positions": [[7.190098, 2.934724, 14.94157], [1.91583, 2.915705, 14.94157], [2.051265, 5.382084, 14.947887], [9.611324, 5.454394, 14.722866], [7.054664, 0.468344, 14.947887], [8.373343, 4.206455, 16.688196], [3.30042, 4.185509, 16.702299], [5.805509, 1.66492, 16.702299], [0.732585, 1.643973, 16.688196], [8.346734, 1.660624, 16.757457], [9.611324, 5.454394, 0.025563], [7.068803, 0.386313, 0.024085], [7.077272, 2.936104, 0.025666], [2.028656, 2.914325, 0.025666], [2.037126, 5.464115, 0.024085], [0.739894, 1.641176, 1.827574], [8.346734, 1.660624, 1.756308], [8.366035, 4.209253, 1.827574], [3.308831, 4.171611, 1.824629], [5.797098, 1.678818, 1.824629], [1.951041, 2.913644, 3.557142], [2.036378, 5.380867, 3.557337], [4.552964, 2.925214, 3.779548], [7.069551, 0.469561, 3.557337], [7.154888, 2.936785, 3.557142], [8.346734, 1.660624, 13.005582], [2.80778, 2.621731, 12.767132], [9.90405, 3.735014, 12.783771], [6.789418, -0.413766, 12.783771], [1.213984, 0.688761, 12.783771], [2.499504, 4.441873, 11.046281], [4.552964, 2.925214, 10.987991], [6.606425, 1.408556, 11.046281], [8.594904, -0.08838, 11.0436], [8.098563, 3.409628, 11.0436], [6.824832, -0.34943, 9.241781], [1.27832, 0.653347, 9.241781], [8.346734, 1.660624, 9.244089], [2.770472, 2.667361, 9.248356], [9.868636, 3.670679, 9.241781], [8.598082, -0.082387, 7.442968], [3.038941, 0.875764, 7.443561], [2.503514, 4.439238, 7.443561], [4.552964, 2.925214, 7.51473], [6.602414, 1.411191, 7.443561], [2.834434, 2.618358, 5.711075], [9.916827, 3.734754, 5.711938], [6.776641, -0.413505, 5.711938], [1.214245, 0.701538, 5.711938], [8.346734, 1.660624, 5.488896], [2.096094, 0.423515, 14.947887], [7.009834, 5.426914, 14.947887], [4.562474, 0.28808, 14.94157], [4.552964, 2.925214, 14.715663], [4.543455, 5.562348, 14.94157], [3.29267, 1.67267, 16.702299], [5.834205, -0.895165, 16.688196], [3.271723, 6.745594, 16.688196], [5.813259, 4.177759, 16.702299], [5.817554, 6.718984, 16.757457], [4.552964, 2.925214, 0.018892], [4.542075, 5.449522, 0.025666], [2.014063, 0.409376, 0.024085], [7.091865, 5.441053, 0.024085], [4.563854, 0.400906, 0.025666], [5.799361, 4.169348, 1.824629], [5.817554, 6.718984, 1.756308], [3.306568, 1.681081, 1.824629], [5.837003, -0.887856, 1.827574], [3.268925, 6.738285, 1.827574], [7.008617, 5.441801, 3.557337], [4.564535, 0.323291, 3.557142], [9.611324, 5.454394, 3.782688], [4.541394, 5.527138, 3.557142], [2.097311, 0.408628, 3.557337], [3.288374, -0.868555, 13.005582], [7.891944, 5.161668, 12.783771], [4.856448, 1.180031, 12.767132], [4.249481, 4.670398, 12.767132], [6.298148, 3.228698, 12.767132], [5.037378, -0.620385, 11.0436], [7.082144, -2.133145, 10.976128], [4.06855, 6.470813, 11.0436], [6.069623, 4.978675, 11.046281], [3.036306, 0.871754, 11.046281], [4.295111, 4.707707, 9.248356], [6.335456, 3.183067, 9.248356], [3.288374, -0.868555, 9.244089], [7.827609, 5.197082, 9.241781], [4.810817, 1.142722, 9.248356], [6.066988, 4.974664, 7.443561], [8.095386, 3.403636, 7.442968], [5.031386, -0.617207, 7.442968], [7.082144, -2.133145, 7.511889], [4.074543, 6.467636, 7.442968], [7.891684, 5.148891, 5.711938], [4.859821, 1.206684, 5.711075], [4.246108, 4.643745, 5.711075], [6.271495, 3.232071, 5.711075], [3.288374, -0.868555, 5.488896]]}, "relaxed_by_dft_angstrom": {"symbols": ["Cu", "Cu", "Cu", "Cu", "Cu", "Cu", "Cu", "Cu", "Cu", "Cu", "Cu", "Cu", "Cu", "Cu", "Cu", "Cu", "Cu", "Cu", "Cu", "Cu", "Cu", "Cu", "Cu", "Cu", "Cu", "Cu", "Cu", "Cu", "Cu", "Cu", "Cu", "Cu", "Cu", "Cu", "Cu", "Cu", "Cu", "Cu", "Cu", "Cu", "Cu", "Cu", "Cu", "Cu", "Cu", "Cu", "Cu", "Cu", "Cu", "Cu", "Cu", "Cu", "Cu", "Pd", "Cu", "Cu", "Cu", "Cu", "Cu", "Cu", "Cu", "Cu", "Cu", "Cu", "Cu", "Cu", "Cu", "Cu", "Cu", "Cu", "Cu", "Cu", "Cu", "Cu", "Cu", "Cu", "Cu", "Cu", "Cu", "Cu", "Cu", "Cu", "Cu", "Cu", "Cu", "Cu", "Cu", "Cu", "Cu", "Cu", "Cu", "Cu", "Cu", "Cu", "Cu", "Cu", "Cu", "Cu", "Cu", "Cu"], "cell": [[7.587539, -2.52918, 0.0], [2.52918, 7.587539, 0.0], [0.0, 0.0, 18.470154]], "positions": [[7.190098, 2.934724, 14.94157], [1.91583, 2.915705, 14.94157], [2.051265, 5.382084, 14.947887], [9.611324, 5.454394, 14.722866], [7.054664, 0.468344, 14.947887], [8.373344, 4.206455, 16.688196], [3.30042, 4.185509, 16.702299], [5.805509, 1.66492, 16.702299], [0.732585, 1.643973, 16.688196], [8.346734, 1.660624, 16.757457], [9.611324, 5.454394, 0.025563], [7.068803, 0.386313, 0.024085], [7.077272, 2.936104, 0.025666], [2.028656, 2.914325, 0.025666], [2.037126, 5.464115, 0.024085], [0.739894, 1.641176, 1.827574], [8.346734, 1.660624, 1.756308], [8.366035, 4.209253, 1.827574], [3.308831, 4.171611, 1.824629], [5.797098, 1.678818, 1.824629], [1.951041, 2.913644, 3.557142], [2.036378, 5.380867, 3.557337], [4.552964, 2.925214, 3.779548], [7.069551, 0.469561, 3.557337], [7.154888, 2.936785, 3.557142], [8.346734, 1.660624, 13.005582], [2.807781, 2.621731, 12.767132], [9.90405, 3.735014, 12.783771], [6.789418, -0.413766, 12.783771], [1.213984, 0.688761, 12.783771], [2.499504, 4.441873, 11.046281], [4.552964, 2.925214, 10.987991], [6.606425, 1.408556, 11.046281], [8.594904, -0.08838, 11.0436], [8.098563, 3.409628, 11.0436], [6.824832, -0.34943, 9.241781], [1.27832, 0.653347, 9.241781], [8.346734, 1.660624, 9.244089], [2.770472, 2.667361, 9.248356], [9.868636, 3.670679, 9.241781], [8.598082, -0.082387, 7.442968], [3.038941, 0.875764, 7.443561], [2.503514, 4.439238, 7.443561], [4.552964, 2.925214, 7.51473], [6.602414, 1.411191, 7.443561], [2.834434, 2.618358, 5.711075], [9.916827, 3.734754, 5.711938], [6.776641, -0.413505, 5.711938], [1.214245, 0.701538, 5.711938], [8.346734, 1.660624, 5.488896], [2.096094, 0.423515, 14.947887], [7.009834, 5.426914, 14.947887], [4.562474, 0.28808, 14.94157], [4.552964, 2.925214, 14.715663], [4.543455, 5.562348, 14.94157], [3.29267, 1.67267, 16.702299], [5.834205, -0.895165, 16.688196], [3.271723, 6.745594, 16.688196], [5.813259, 4.177759, 16.702299], [5.817554, 6.718984, 16.757457], [4.552964, 2.925214, 0.018892], [4.542075, 5.449522, 0.025666], [2.014063, 0.409376, 0.024085], [7.091865, 5.441053, 0.024085], [4.563854, 0.400906, 0.025666], [5.799361, 4.169348, 1.824629], [5.817554, 6.718984, 1.756308], [3.306568, 1.681081, 1.824629], [5.837003, -0.887856, 1.827574], [3.268926, 6.738285, 1.827574], [7.008617, 5.441801, 3.557337], [4.564535, 0.323291, 3.557142], [9.611324, 5.454394, 3.782688], [4.541394, 5.527138, 3.557142], [2.097311, 0.408628, 3.557337], [3.288374, -0.868555, 13.005582], [7.891944, 5.161668, 12.783771], [4.856448, 1.180031, 12.767132], [4.249481, 4.670398, 12.767132], [6.298148, 3.228698, 12.767132], [5.037378, -0.620385, 11.0436], [7.082144, -2.133145, 10.976128], [4.06855, 6.470813, 11.0436], [6.069623, 4.978675, 11.046281], [3.036306, 0.871754, 11.046281], [4.295111, 4.707707, 9.248356], [6.335457, 3.183067, 9.248356], [3.288374, -0.868555, 9.244089], [7.827609, 5.197082, 9.241781], [4.810817, 1.142722, 9.248356], [6.066988, 4.974664, 7.443561], [8.095386, 3.403636, 7.442968], [5.031386, -0.617207, 7.442968], [7.082144, -2.133145, 7.511889], [4.074543, 6.467636, 7.442968], [7.891684, 5.148891, 5.711938], [4.859821, 1.206684, 5.711075], [4.246108, 4.643745, 5.711075], [6.271495, 3.232071, 5.711075], [3.288374, -0.868555, 5.488896]]}}, {"cell": "Σ5(100) twist boundary with one Pd", "site": "in place of one Cu, 0.0 Å from site 3, with like sites only 2.49 Å apart, 12 neighbours at 2.52–2.66 Å and the next at 3.50", "energy_from_the_grain_eV": -0.044, "k_mesh": [4, 4, 2], "energy_eV": -663471.4259346494, "stress_GPa": [[1.4189, -0.0172, 0.0837], [-0.0172, 1.426, 0.02], [0.0837, 0.02, -0.1928]], "total_site_moment_bohr_magnetons": 0.0, "start_made_by": "relaxation in the learned potential PET-OMat", "start_angstrom": {"symbols": ["Cu", "Cu", "Cu", "Cu", "Cu", "Cu", "Cu", "Cu", "Cu", "Cu", "Cu", "Cu", "Cu", "Cu", "Cu", "Cu", "Cu", "Cu", "Cu", "Cu", "Cu", "Cu", "Cu", "Cu", "Cu", "Cu", "Cu", "Cu", "Cu", "Cu", "Cu", "Cu", "Cu", "Cu", "Cu", "Cu", "Cu", "Cu", "Cu", "Cu", "Cu", "Cu", "Cu", "Cu", "Cu", "Cu", "Cu", "Cu", "Cu", "Cu", "Cu", "Cu", "Cu", "Cu", "Cu", "Pd", "Cu", "Cu", "Cu", "Cu", "Cu", "Cu", "Cu", "Cu", "Cu", "Cu", "Cu", "Cu", "Cu", "Cu", "Cu", "Cu", "Cu", "Cu", "Cu", "Cu", "Cu", "Cu", "Cu", "Cu", "Cu", "Cu", "Cu", "Cu", "Cu", "Cu", "Cu", "Cu", "Cu", "Cu", "Cu", "Cu", "Cu", "Cu", "Cu", "Cu", "Cu", "Cu", "Cu", "Cu"], "cell": [[7.587539, -2.52918, 0.0], [2.52918, 7.587539, 0.0], [0.0, 0.0, 18.470154]], "positions": [[7.252269, 2.397842, 14.930693], [2.223182, 2.371032, 14.905768], [2.267645, 4.966284, 14.713978], [9.782998, 5.028308, 14.93297], [7.366374, -0.107247, 14.947429], [8.586016, 3.660135, 16.680436], [3.494865, 3.725252, 16.677213], [6.074912, 1.13194, 16.690857], [0.942108, 1.146963, 16.747648], [8.599839, 1.168647, 16.680496], [9.811383, 4.933278, 0.026572], [7.301626, -0.107673, 0.032097], [7.327005, 2.398007, 0.02908], [2.247905, 2.433122, 0.038972], [2.249235, 4.948494, 0.023165], [0.983803, 1.141943, 1.76531], [8.592855, 1.169406, 1.835056], [8.592282, 3.65459, 1.840085], [3.492492, 3.693482, 1.831919], [6.02829, 1.124974, 1.836024], [2.261173, 2.337932, 3.560844], [2.26472, 4.948151, 3.788694], [4.763974, 2.483543, 3.562335], [7.384294, -0.11482, 3.55532], [7.236177, 2.389697, 3.577452], [8.175672, 2.122195, 12.783702], [2.626666, 3.243837, 12.774499], [9.603994, 4.142083, 12.768739], [6.552749, 0.206893, 12.772973], [1.017408, 1.169088, 12.989974], [2.308749, 4.957101, 10.974009], [4.360064, 3.448319, 11.04134], [6.355326, 1.950613, 11.042423], [8.379907, 0.381065, 11.047354], [7.84631, 3.942552, 11.052059], [6.620507, 0.157031, 9.245331], [1.042486, 1.16611, 9.245397], [8.111398, 2.17155, 9.245223], [2.56411, 3.173421, 9.246007], [9.635579, 4.211769, 9.244166], [8.379592, 0.378273, 7.442404], [2.78394, 1.415353, 7.444395], [2.30673, 4.952849, 7.517408], [4.354663, 3.443744, 7.447622], [6.350083, 1.950009, 7.449751], [2.617613, 3.235508, 5.704194], [9.592853, 4.14327, 5.728435], [6.550457, 0.210434, 5.716795], [1.024735, 1.161882, 5.494941], [8.17207, 2.125405, 5.717297], [2.122838, -0.159891, 14.888031], [7.298663, 4.86784, 14.946221], [4.801939, -0.130606, 14.690055], [4.78463, 2.509706, 14.905007], [4.844422, 4.94551, 14.946938], [3.531143, 1.118126, 16.66072], [6.001566, -1.360429, 16.68857], [3.486768, 6.199432, 16.682496], [6.040441, 3.657526, 16.754542], [6.041115, 6.172333, 16.692839], [4.78249, 2.410685, 0.047721], [4.765969, 4.943823, 0.030399], [2.231617, -0.147845, 0.045498], [7.314106, 4.934359, 0.028139], [4.790014, -0.140745, 0.047887], [6.049605, 3.669975, 1.765817], [6.058955, 6.221249, 1.836603], [3.531265, 1.123696, 1.829932], [6.022041, -1.371598, 1.83256], [3.49085, 6.184177, 1.835008], [7.315623, 4.867607, 3.564385], [4.793488, -0.111177, 3.78459], [9.82004, 5.01616, 3.569221], [4.851793, 4.941425, 3.555607], [2.175263, -0.139695, 3.574196], [3.12005, -0.396636, 12.770242], [7.683335, 5.756571, 12.79598], [4.538763, 1.617032, 12.756572], [4.033762, 5.272908, 12.776739], [6.089288, 3.691235, 13.00065], [4.838686, -0.107473, 10.974634], [6.883598, -1.617028, 11.042221], [3.824719, 7.009045, 11.040322], [5.857498, 5.437183, 11.050565], [2.784237, 1.417477, 11.045452], [4.093646, 5.216866, 9.245516], [6.102631, 3.694711, 9.246209], [3.053947, -0.358167, 9.246026], [7.62256, 5.700278, 9.24502], [4.577978, 1.683004, 9.246788], [5.851274, 5.436925, 7.441383], [7.841057, 3.943711, 7.443446], [4.834698, -0.104356, 7.516904], [6.8837, -1.614273, 7.446811], [3.82251, 7.009341, 7.450211], [7.676597, 5.765132, 5.704973], [4.533265, 1.614899, 5.724848], [4.021884, 5.26895, 5.718059], [6.081015, 3.689886, 5.493745], [3.11346, -0.40294, 5.714747]]}, "relaxed_by_dft_angstrom": {"symbols": ["Cu", "Cu", "Cu", "Cu", "Cu", "Cu", "Cu", "Cu", "Cu", "Cu", "Cu", "Cu", "Cu", "Cu", "Cu", "Cu", "Cu", "Cu", "Cu", "Cu", "Cu", "Cu", "Cu", "Cu", "Cu", "Cu", "Cu", "Cu", "Cu", "Cu", "Cu", "Cu", "Cu", "Cu", "Cu", "Cu", "Cu", "Cu", "Cu", "Cu", "Cu", "Cu", "Cu", "Cu", "Cu", "Cu", "Cu", "Cu", "Cu", "Cu", "Cu", "Cu", "Cu", "Cu", "Cu", "Pd", "Cu", "Cu", "Cu", "Cu", "Cu", "Cu", "Cu", "Cu", "Cu", "Cu", "Cu", "Cu", "Cu", "Cu", "Cu", "Cu", "Cu", "Cu", "Cu", "Cu", "Cu", "Cu", "Cu", "Cu", "Cu", "Cu", "Cu", "Cu", "Cu", "Cu", "Cu", "Cu", "Cu", "Cu", "Cu", "Cu", "Cu", "Cu", "Cu", "Cu", "Cu", "Cu", "Cu", "Cu"], "cell": [[7.587539, -2.52918, 0.0], [2.52918, 7.587539, 0.0], [0.0, 0.0, 18.470154]], "positions": [[7.252269, 2.397842, 14.930693], [2.223182, 2.371032, 14.905768], [2.267645, 4.966284, 14.713978], [9.782998, 5.028308, 14.93297], [7.366374, -0.107247, 14.947429], [8.586016, 3.660135, 16.680436], [3.494865, 3.725252, 16.677213], [6.074912, 1.13194, 16.690857], [0.942108, 1.146963, 16.747648], [8.599839, 1.168647, 16.680496], [9.811383, 4.933278, 0.026572], [7.301626, -0.107673, 0.032097], [7.327005, 2.398007, 0.02908], [2.247905, 2.433122, 0.038972], [2.249235, 4.948494, 0.023165], [0.983803, 1.141943, 1.76531], [8.592855, 1.169406, 1.835056], [8.592282, 3.65459, 1.840085], [3.492492, 3.693482, 1.831919], [6.02829, 1.124974, 1.836024], [2.261173, 2.337932, 3.560844], [2.26472, 4.948151, 3.788694], [4.763974, 2.483543, 3.562335], [7.384294, -0.11482, 3.55532], [7.236177, 2.389697, 3.577452], [8.175672, 2.122195, 12.783702], [2.626666, 3.243837, 12.774499], [9.603994, 4.142083, 12.768739], [6.552749, 0.206893, 12.772973], [1.017408, 1.169088, 12.989974], [2.308749, 4.957101, 10.974009], [4.360064, 3.448319, 11.04134], [6.355326, 1.950613, 11.042423], [8.379907, 0.381065, 11.047354], [7.84631, 3.942552, 11.052059], [6.620507, 0.157031, 9.245331], [1.042486, 1.16611, 9.245397], [8.111398, 2.17155, 9.245223], [2.56411, 3.173421, 9.246007], [9.635579, 4.211769, 9.244166], [8.379592, 0.378273, 7.442404], [2.78394, 1.415353, 7.444395], [2.30673, 4.952849, 7.517408], [4.354663, 3.443744, 7.447622], [6.350083, 1.950009, 7.449751], [2.617613, 3.235508, 5.704194], [9.592853, 4.14327, 5.728435], [6.550457, 0.210434, 5.716795], [1.024735, 1.161882, 5.494941], [8.17207, 2.125405, 5.717297], [2.122838, -0.159891, 14.888031], [7.298663, 4.86784, 14.946221], [4.801939, -0.130606, 14.690055], [4.78463, 2.509706, 14.905007], [4.844422, 4.94551, 14.946938], [3.531143, 1.118126, 16.66072], [6.001566, -1.360429, 16.68857], [3.486768, 6.199432, 16.682496], [6.040441, 3.657526, 16.754542], [6.041115, 6.172333, 16.692839], [4.78249, 2.410685, 0.047721], [4.765969, 4.943823, 0.030399], [2.231617, -0.147845, 0.045498], [7.314106, 4.934359, 0.028139], [4.790014, -0.140745, 0.047887], [6.049605, 3.669975, 1.765817], [6.058955, 6.221249, 1.836603], [3.531265, 1.123696, 1.829932], [6.022041, -1.371598, 1.83256], [3.49085, 6.184177, 1.835008], [7.315623, 4.867607, 3.564385], [4.793488, -0.111177, 3.78459], [9.82004, 5.01616, 3.569221], [4.851793, 4.941425, 3.555607], [2.175263, -0.139695, 3.574196], [3.12005, -0.396636, 12.770242], [7.683335, 5.756571, 12.79598], [4.538763, 1.617032, 12.756572], [4.033762, 5.272908, 12.776739], [6.089288, 3.691235, 13.00065], [4.838686, -0.107473, 10.974634], [6.883598, -1.617028, 11.042221], [3.824719, 7.009045, 11.040322], [5.857498, 5.437183, 11.050565], [2.784237, 1.417477, 11.045452], [4.093646, 5.216866, 9.245516], [6.102631, 3.694711, 9.246209], [3.053947, -0.358167, 9.246026], [7.62256, 5.700278, 9.24502], [4.577978, 1.683004, 9.246788], [5.851274, 5.436925, 7.441383], [7.841057, 3.943711, 7.443446], [4.834698, -0.104356, 7.516904], [6.8837, -1.614273, 7.446811], [3.82251, 7.009341, 7.450211], [7.676597, 5.765132, 5.704973], [4.533265, 1.614899, 5.724848], [4.021884, 5.26895, 5.718059], [6.081015, 3.689886, 5.493745], [3.11346, -0.40294, 5.714747]]}}, {"cell": "Σ5(100) twist boundary with one Pd", "site": "in place of one Cu, 0.0 Å from site 4, 12 neighbours at 2.55–2.59 Å and the next at 3.48", "energy_from_the_grain_eV": 0.006, "k_mesh": [4, 4, 2], "energy_eV": -663471.3735889415, "stress_GPa": [[1.4373, 0.0, -0.0], [0.0, 1.4373, -0.0], [-0.0, -0.0, -0.2765]], "total_site_moment_bohr_magnetons": 0.0, "start_made_by": "relaxation in the learned potential PET-OMat", "start_angstrom": {"symbols": ["Cu", "Cu", "Cu", "Cu", "Cu", "Cu", "Cu", "Cu", "Cu", "Cu", "Cu", "Cu", "Cu", "Cu", "Cu", "Cu", "Cu", "Cu", "Cu", "Cu", "Cu", "Cu", "Cu", "Cu", "Cu", "Cu", "Cu", "Cu", "Cu", "Cu", "Cu", "Cu", "Cu", "Cu", "Cu", "Cu", "Cu", "Cu", "Cu", "Cu", "Cu", "Cu", "Cu", "Cu", "Cu", "Cu", "Cu", "Cu", "Cu", "Cu", "Cu", "Cu", "Cu", "Cu", "Cu", "Cu", "Cu", "Cu", "Cu", "Cu", "Cu", "Cu", "Cu", "Cu", "Cu", "Cu", "Cu", "Cu", "Cu", "Cu", "Cu", "Cu", "Cu", "Cu", "Cu", "Cu", "Cu", "Cu", "Cu", "Cu", "Cu", "Cu", "Cu", "Cu", "Cu", "Cu", "Cu", "Cu", "Cu", "Cu", "Cu", "Cu", "Pd", "Cu", "Cu", "Cu", "Cu", "Cu", "Cu", "Cu"], "cell": [[7.587539, -2.52918, 0.0], [2.52918, 7.587539, 0.0], [0.0, 0.0, 18.470154]], "positions": [[7.260017, 2.408923, 14.953505], [2.287157, 2.344332, 14.953505], [2.276703, 4.948557, 14.733412], [9.853788, 5.023602, 14.953505], [7.407687, -0.096077, 14.949434], [8.61869, 3.665839, 16.68078], [3.522255, 3.702095, 16.68078], [6.051267, 1.134786, 16.68058], [1.012113, 1.154788, 16.752421], [8.61778, 1.173825, 16.68078], [9.850265, 4.939721, 0.009759], [7.327067, -0.098516, 0.0103], [7.343898, 2.405401, 0.009759], [2.290679, 2.428213, 0.009759], [2.276703, 4.948557, 0.007625], [1.012113, 1.154788, 1.73543], [8.624496, 1.172537, 1.809736], [8.617402, 3.659123, 1.809736], [3.523543, 3.708811, 1.809736], [6.057209, 1.13206, 1.808885], [2.305503, 2.35288, 3.548463], [2.276703, 4.948557, 3.769617], [4.809823, 2.503903, 3.526215], [7.419587, -0.113743, 3.526215], [7.268564, 2.390577, 3.548463], [8.146514, 2.11284, 12.804211], [2.58324, 3.230829, 12.804211], [9.557705, 4.137105, 12.804211], [6.523271, 0.197997, 12.796671], [1.012113, 1.154788, 13.025924], [2.276703, 4.948557, 10.999265], [4.321782, 3.437643, 11.073426], [6.32149, 1.947751, 11.073815], [8.353328, 0.374298, 11.073426], [7.819162, 3.930291, 11.073426], [6.619485, 0.160449, 9.291275], [1.012113, 1.154788, 9.261234], [8.081858, 2.178631, 9.261043], [2.517449, 3.166173, 9.261043], [9.623495, 4.201761, 9.261043], [8.326767, 0.390883, 7.448598], [2.710836, 1.414868, 7.437398], [2.276703, 4.948557, 7.528127], [4.305197, 3.411083, 7.448598], [6.330553, 1.985244, 7.437398], [2.535744, 3.233998, 5.714531], [9.605201, 4.133936, 5.714531], [6.544148, 0.250603, 5.660413], [1.012113, 1.154788, 5.472963], [8.149683, 2.160336, 5.714531], [2.204078, -0.123527, 14.949434], [7.348787, 4.875932, 14.949434], [4.805882, -0.109802, 14.727394], [4.792157, 2.492002, 14.949434], [4.880928, 4.959011, 14.953505], [3.561294, 1.135583, 16.68058], [6.050471, -1.355188, 16.68058], [3.523165, 6.194109, 16.68078], [6.070472, 3.683967, 16.752421], [6.089677, 6.233148, 16.68058], [4.794596, 2.411382, 0.0103], [4.797047, 4.962534, 0.009759], [2.284698, -0.121089, 0.0103], [7.346349, 4.956552, 0.0103], [4.805882, -0.109802, 0.010585], [6.070472, 3.683967, 1.73543], [6.083736, 6.235874, 1.808885], [3.56402, 1.141524, 1.808885], [6.047745, -1.361129, 1.808885], [3.516449, 6.195397, 1.809736], [7.331122, 4.864032, 3.526215], [4.805882, -0.109802, 3.754592], [9.835442, 5.015055, 3.548463], [4.87238, 4.977357, 3.548463], [2.192177, -0.105862, 3.526215], [3.088494, -0.417602, 12.796671], [7.642862, 5.760348, 12.796671], [4.498083, 1.607586, 12.796671], [3.994431, 5.255094, 12.804211], [6.070472, 3.683967, 13.025924], [4.805882, -0.109802, 10.990609], [6.863436, -1.62541, 11.073815], [3.787617, 6.993637, 11.073426], [5.819455, 5.420183, 11.073815], [2.748329, 1.405805, 11.073815], [4.059087, 5.189304, 9.261043], [6.070472, 3.683967, 9.261234], [2.992279, -0.380054, 9.291275], [7.605314, 5.664134, 9.291275], [4.535631, 1.703801, 9.291275], [5.810392, 5.38269, 7.437398], [7.835748, 3.956851, 7.448598], [4.805882, -0.109802, 7.514617], [6.900929, -1.634473, 7.437398], [3.814177, 6.977051, 7.448598], [7.695467, 5.739471, 5.660413], [4.445477, 1.628463, 5.660413], [3.991262, 5.207598, 5.714531], [6.070472, 3.683967, 5.472963], [3.067617, -0.470208, 5.660413]]}, "relaxed_by_dft_angstrom": {"symbols": ["Cu", "Cu", "Cu", "Cu", "Cu", "Cu", "Cu", "Cu", "Cu", "Cu", "Cu", "Cu", "Cu", "Cu", "Cu", "Cu", "Cu", "Cu", "Cu", "Cu", "Cu", "Cu", "Cu", "Cu", "Cu", "Cu", "Cu", "Cu", "Cu", "Cu", "Cu", "Cu", "Cu", "Cu", "Cu", "Cu", "Cu", "Cu", "Cu", "Cu", "Cu", "Cu", "Cu", "Cu", "Cu", "Cu", "Cu", "Cu", "Cu", "Cu", "Cu", "Cu", "Cu", "Cu", "Cu", "Cu", "Cu", "Cu", "Cu", "Cu", "Cu", "Cu", "Cu", "Cu", "Cu", "Cu", "Cu", "Cu", "Cu", "Cu", "Cu", "Cu", "Cu", "Cu", "Cu", "Cu", "Cu", "Cu", "Cu", "Cu", "Cu", "Cu", "Cu", "Cu", "Cu", "Cu", "Cu", "Cu", "Cu", "Cu", "Cu", "Cu", "Pd", "Cu", "Cu", "Cu", "Cu", "Cu", "Cu", "Cu"], "cell": [[7.587539, -2.52918, 0.0], [2.52918, 7.587539, 0.0], [0.0, 0.0, 18.470154]], "positions": [[7.260017, 2.408923, 14.953505], [2.287157, 2.344332, 14.953505], [2.276703, 4.948557, 14.733412], [9.853788, 5.023602, 14.953505], [7.407687, -0.096077, 14.949434], [8.61869, 3.665839, 16.68078], [3.522255, 3.702095, 16.68078], [6.051268, 1.134786, 16.68058], [1.012113, 1.154788, 16.752421], [8.61778, 1.173825, 16.68078], [9.850265, 4.939721, 0.009759], [7.327067, -0.098516, 0.0103], [7.343898, 2.405401, 0.009759], [2.290679, 2.428213, 0.009759], [2.276703, 4.948557, 0.007625], [1.012113, 1.154788, 1.73543], [8.624496, 1.172537, 1.809736], [8.617402, 3.659123, 1.809736], [3.523543, 3.708811, 1.809736], [6.057209, 1.13206, 1.808885], [2.305503, 2.35288, 3.548463], [2.276703, 4.948557, 3.769617], [4.809823, 2.503903, 3.526215], [7.419587, -0.113743, 3.526215], [7.268564, 2.390577, 3.548463], [8.146514, 2.11284, 12.804211], [2.58324, 3.230829, 12.804211], [9.557705, 4.137105, 12.804211], [6.523271, 0.197997, 12.796671], [1.012113, 1.154788, 13.025924], [2.276703, 4.948557, 10.999265], [4.321782, 3.437643, 11.073426], [6.32149, 1.947751, 11.073815], [8.353328, 0.374298, 11.073426], [7.819162, 3.930291, 11.073426], [6.619485, 0.160449, 9.291275], [1.012113, 1.154788, 9.261234], [8.081858, 2.178631, 9.261043], [2.517449, 3.166173, 9.261043], [9.623495, 4.201761, 9.261043], [8.326768, 0.390883, 7.448598], [2.710836, 1.414868, 7.437398], [2.276703, 4.948557, 7.528127], [4.305197, 3.411083, 7.448598], [6.330553, 1.985244, 7.437398], [2.535744, 3.233998, 5.714531], [9.605201, 4.133936, 5.714531], [6.544148, 0.250603, 5.660413], [1.012113, 1.154788, 5.472963], [8.149683, 2.160336, 5.714531], [2.204078, -0.123527, 14.949434], [7.348787, 4.875932, 14.949434], [4.805882, -0.109802, 14.727394], [4.792157, 2.492002, 14.949434], [4.880928, 4.959011, 14.953505], [3.561294, 1.135583, 16.68058], [6.050471, -1.355188, 16.68058], [3.523165, 6.194109, 16.68078], [6.070472, 3.683967, 16.752421], [6.089677, 6.233148, 16.68058], [4.794596, 2.411382, 0.0103], [4.797047, 4.962534, 0.009759], [2.284698, -0.121089, 0.0103], [7.346349, 4.956552, 0.0103], [4.805882, -0.109802, 0.010585], [6.070472, 3.683967, 1.73543], [6.083736, 6.235874, 1.808885], [3.56402, 1.141524, 1.808885], [6.047745, -1.361129, 1.808885], [3.516449, 6.195397, 1.809736], [7.331122, 4.864032, 3.526215], [4.805882, -0.109802, 3.754592], [9.835442, 5.015055, 3.548463], [4.87238, 4.977357, 3.548463], [2.192177, -0.105862, 3.526215], [3.088494, -0.417602, 12.796671], [7.642862, 5.760348, 12.796671], [4.498083, 1.607586, 12.796671], [3.994431, 5.255094, 12.804211], [6.070472, 3.683967, 13.025924], [4.805882, -0.109802, 10.990609], [6.863436, -1.62541, 11.073815], [3.787617, 6.993637, 11.073426], [5.819455, 5.420183, 11.073815], [2.748329, 1.405805, 11.073815], [4.059087, 5.189304, 9.261043], [6.070472, 3.683967, 9.261234], [2.992279, -0.380054, 9.291275], [7.605314, 5.664134, 9.291275], [4.535631, 1.703801, 9.291275], [5.810392, 5.38269, 7.437398], [7.835748, 3.956851, 7.448598], [4.805882, -0.109802, 7.514617], [6.900929, -1.634473, 7.437398], [3.814177, 6.977051, 7.448598], [7.695468, 5.739471, 5.660413], [4.445477, 1.628463, 5.660413], [3.991262, 5.207598, 5.714531], [6.070472, 3.683967, 5.472963], [3.067617, -0.470208, 5.660413]]}}], "run_times": ["r²SCAN equation of state in the DFT code (1 atoms): 16 s on 16 vCPUs (Intel Xeon).", "vibrations with the learned potential PET-OMat (108 atoms): 66 s on 16 vCPUs (Intel Xeon).", "search for sites, and vibrations, with the learned potential PET-OMat, 4 runs (88 to 108 atoms): 75 to 212 s each on 16 vCPUs (Intel Xeon).", "r²SCAN relaxation, 14 runs (88 to 108 atoms): 35 to 1,032 s each on 16 vCPUs (AMD EPYC, Intel Xeon).", "search for the boundary's structure with the learned potential PET-OMat, 3 runs (88 to 100 atoms): 44 to 54 s each on 16 vCPUs (Intel Xeon)."]}